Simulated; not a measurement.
{"material": "Pb in Ir at 750 K", "family": "solutes at the grain boundaries of liners, plugs and other chip metals", "design": {"metal": "Ir", "solute": "Pb", "kelvin": 750}, "subject": "A solute's segregation to high-angle grain boundaries of a metal", "method": "The DFT code: r²SCAN with PAW at 420 eV and Gaussian smearing of 0.2 eV, extrapolated to none, with spin where the host is Co, and a starting spin on solutes that may keep one. One solute lies in a crystal of 96 to 128 atoms, or at one of three high-angle boundaries in a periodic bicrystal of 80 to 112. The learned potential PET-OMat (or PET-MAD, for Ti, and for O and F in Co, Mo and W) picks up to four sites at each, and DFT relaxes them. The boundaries' widths, the harmonic vibrations and the thermal expansion come from such a potential. White and Coghlan's isotherm combines the sites. Each energy is corrected, from DFT's stress, for the strain that the cell would release if the grain could swell or the boundary widen. The boundary's stiffness is the potential's.", "check_against_measurements": {"summary": "No usable free energy of one solute was found measured in any of these metals, so the checks are on others. On fourteen pairs in Cu, Ni, Al, Pt and Nb, the change between two solutes was 0.28 eV off, against 0.46 for predicting no change, and on ten in Fe it was 0.55 against 0.35, mostly since P and S were 1.1 and 0.7 eV too strong, with nearly every large change in the right direction. The measured values were about 0.6 of ours, so the error grows with the strength. Four pairs in hcp metals were checked, which is too few for a verdict. Ca and Y in Mg (−0.37 and −0.25 eV) were near the −0.32 and −0.27 that we derived from single boundaries' profiles (Mouhib 2024, whose own value from the peak is about −0.16, and Robson 2016). Co and Cr in Zr were too strong by 1.2 and 0.5 eV, against tracer diffusion's −0.07 and 0 (Corvalán Moya 2007), and the cause is unchecked. In an as-grown Ru film, which needn't be at equilibrium, one impurity that segregates in our calculation wasn't enriched at the boundaries (Wang and co-workers). Nothing checks the deepest site or the added volume, and the clean boundaries' energies, which the reports print, failed a check against hot metals, by threefold in W and Mo.", "properties": {"free energy of segregation to the boundaries": {"bar": "unchecked", "least_change_taken_as_resolved": "0.7 eV"}}, "failed": {"a clean boundary's energy": "an error in a change of 0.60 in the logarithm, against a bar of 0.30 and 0.50 for predicting no change"}}, "limits": "Three ordered boundaries stand for a polycrystal's. The sites fill independently, so solutes neither attract nor repel one another, beyond their own images 5 to 10 Å away. Whether the solute would dissolve or precipitate isn't tested. A site is set aside if the boundary rebuilds around it and stays so without the solute. In the small cell one grain can slide about 1 Å towards a solute. Such sites are kept, and their number is rough. A solute with no preference comes out near −0.05 eV, since the sites that are counted can make several monolayers. The boundaries in Ti, hcp Co and Au include twins or other boundaries of low energy, since some that are more general rebuild in the potential. r²SCAN in the DFT code gives hcp Co a fault of −75 mJ/m², against a measured 27 (Korner 1983), and magnetises Pd, which is held nonmagnetic here. The causes are unchecked. A solute with spin starts from one state in each cell, and no lower one is sought. In test cells of non-magnetic metals, of which only Cu's had a grain boundary, other starts lowered none by more than 0.13 eV, except Co in Au (0.7 eV). At the twist boundaries of Ti and hcp Co, the k-mesh lacks some of the cell's symmetry along its long axis, which the DFT code may warn of. The effect wasn't measured.", "values": [{"property": "volume that one dissolved atom adds", "value": 7.484, "unit": "Å³"}, {"property": "free energy of segregation to the boundaries", "value": -1.292, "unit": "eV"}, {"property": "segregation energy at the deepest site that was calculated", "value": -1.812, "unit": "eV"}], "free_energy_of_segregation_eV_by_kelvin": {"400": -1.298, "500": -1.294, "600": -1.292, "700": -1.291, "800": -1.292, "900": -1.294}, "report": "Ir is fcc here, with a = 3.844 Å and a bulk modulus of 377 GPa.\nIn the grain, Pb (in place of one Ir, 12 neighbours at 2.79 Å and the next at 3.84) changes the volume by +7.48 Å³, or +53% of one Ir atom's. The learned potential PET-OMat relaxed that cell, and r²SCAN relaxed it further.\nThe energy to move one Pb from the grain to each site, without vibrations, so that a negative one attracts it. The learned potential PET-OMat picked and first relaxed these sites, and r²SCAN in the DFT code relaxed them further wherever its forces asked for that. A site's number names a place in that clean boundary, and is the same for every solute in this metal. Its count can take in other sites that are nearly alike.\n  Σ5(210) tilt, clean 1.67 J/m² at 0 K:\n    -1.81 eV, counted as 6.1 sites/nm² (in place of one Ir, 0.0 Å from site 3, 12 neighbours at 2.87–2.99 Å and the next at 3.84)\n    -1.36 eV, counted as 6.1 sites/nm² (in place of one Ir, 0.4 Å from site 4, 12 neighbours at 2.72–3.35 Å and the next at 3.65)\n    -1.20 eV, counted as 6.1 sites/nm² (in place of one Ir, 0.5 Å from site 5, 12 neighbours at 2.71–3.31 Å and the next at 3.62)\n  Σ9(221) tilt, clean 1.33 J/m² at 0 K:\n    -1.02 eV, counted as 9.0 sites/nm² (in place of one Ir, 0.3 Å from site 2, with like sites only 2.72 Å apart, 11 neighbours at 2.58–3.07 Å and the next at 3.57)\n    -0.73 eV, counted as 9.0 sites/nm² (in place of one Ir, 0.3 Å from site 4, with like sites only 2.72 Å apart, 11 neighbours at 2.70–3.01 Å and the next at 3.62)\n    -0.72 eV, counted as 9.0 sites/nm² (in place of one Ir, 0.3 Å from site 3, with like sites only 2.72 Å apart, 12 neighbours at 2.70–3.16 Å and the next at 3.55)\n  Σ5(100) twist, clean 1.35 J/m² at 0 K:\n    -1.31 eV, counted as 5.4 sites/nm² (in place of one Ir, 0.0 Å from site 2, 12 neighbours at 2.83–2.93 Å and the next at 3.83)\n    -1.01 eV, counted as 21.7 sites/nm² (in place of one Ir, 0.1 Å from site 1, with like sites only 2.50 Å apart, 10 neighbours at 2.56–2.88 Å and the next at 3.36)\nTo the three boundaries together, at 750 K and a quarter of a monolayer, the free energy of segregation is -1.29 eV. It would be -1.28 without the vibrations and thermal expansion, which are the learned potential's, on the structures that it relaxed.", "cells": [{"cell": "clean grain", "k_mesh": [6, 6, 6], "energy_eV": -1290461.7079003535, "stress_GPa": [[-0.1337, -0.0, -0.0], [-0.0, -0.1337, 0.0], [-0.0, 0.0, -0.1337]], "total_site_moment_bohr_magnetons": 0.0, "start_made_by": "the ideal lattice", "start_angstrom": {"symbols": ["Ir", "Ir", "Ir", "Ir", "Ir", "Ir", "Ir", "Ir", "Ir", "Ir", "Ir", "Ir", "Ir", "Ir", "Ir", "Ir", "Ir", "Ir", "Ir", "Ir", "Ir", "Ir", "Ir", "Ir", "Ir", "Ir", "Ir", "Ir", "Ir", "Ir", "Ir", "Ir", "Ir", "Ir", "Ir", "Ir", "Ir", "Ir", "Ir", "Ir", "Ir", "Ir", "Ir", "Ir", "Ir", "Ir", "Ir", "Ir", "Ir", "Ir", "Ir", "Ir", "Ir", "Ir", "Ir", "Ir", "Ir", "Ir", "Ir", "Ir", "Ir", "Ir", "Ir", "Ir", "Ir", "Ir", "Ir", "Ir", "Ir", "Ir", "Ir", "Ir", "Ir", "Ir", "Ir", "Ir", "Ir", "Ir", "Ir", "Ir", "Ir", "Ir", "Ir", "Ir", "Ir", "Ir", "Ir", "Ir", "Ir", "Ir", "Ir", "Ir", "Ir", "Ir", "Ir", "Ir", "Ir", "Ir", "Ir", "Ir", "Ir", "Ir", "Ir", "Ir", "Ir", "Ir", "Ir", "Ir"], "cell": [[11.5329, 0.0, 0.0], [0.0, 11.5329, 0.0], [0.0, 0.0, 11.5329]], "positions": [[0.0, 0.0, 0.0], [0.0, 1.92215, 1.92215], [1.92215, 0.0, 1.92215], [1.92215, 1.92215, 0.0], [0.0, 0.0, 3.8443], [0.0, 1.92215, 5.76645], [1.92215, 0.0, 5.76645], [1.92215, 1.92215, 3.8443], [0.0, 0.0, 7.6886], [0.0, 1.92215, 9.61075], [1.92215, 0.0, 9.61075], [1.92215, 1.92215, 7.6886], [0.0, 3.8443, 0.0], [0.0, 5.76645, 1.92215], [1.92215, 3.8443, 1.92215], [1.92215, 5.76645, 0.0], [0.0, 3.8443, 3.8443], [0.0, 5.76645, 5.76645], [1.92215, 3.8443, 5.76645], [1.92215, 5.76645, 3.8443], [0.0, 3.8443, 7.6886], [0.0, 5.76645, 9.61075], [1.92215, 3.8443, 9.61075], [1.92215, 5.76645, 7.6886], [0.0, 7.6886, 0.0], [0.0, 9.61075, 1.92215], [1.92215, 7.6886, 1.92215], [1.92215, 9.61075, 0.0], [0.0, 7.6886, 3.8443], [0.0, 9.61075, 5.76645], [1.92215, 7.6886, 5.76645], [1.92215, 9.61075, 3.8443], [0.0, 7.6886, 7.6886], [0.0, 9.61075, 9.61075], [1.92215, 7.6886, 9.61075], [1.92215, 9.61075, 7.6886], [3.8443, 0.0, 0.0], [3.8443, 1.92215, 1.92215], [5.76645, 0.0, 1.92215], [5.76645, 1.92215, 0.0], [3.8443, 0.0, 3.8443], [3.8443, 1.92215, 5.76645], [5.76645, 0.0, 5.76645], [5.76645, 1.92215, 3.8443], [3.8443, 0.0, 7.6886], [3.8443, 1.92215, 9.61075], [5.76645, 0.0, 9.61075], [5.76645, 1.92215, 7.6886], [3.8443, 3.8443, 0.0], [3.8443, 5.76645, 1.92215], [5.76645, 3.8443, 1.92215], [5.76645, 5.76645, 0.0], [3.8443, 3.8443, 3.8443], [3.8443, 5.76645, 5.76645], [5.76645, 3.8443, 5.76645], [5.76645, 5.76645, 3.8443], [3.8443, 3.8443, 7.6886], [3.8443, 5.76645, 9.61075], [5.76645, 3.8443, 9.61075], [5.76645, 5.76645, 7.6886], [3.8443, 7.6886, 0.0], [3.8443, 9.61075, 1.92215], [5.76645, 7.6886, 1.92215], [5.76645, 9.61075, 0.0], [3.8443, 7.6886, 3.8443], [3.8443, 9.61075, 5.76645], [5.76645, 7.6886, 5.76645], [5.76645, 9.61075, 3.8443], [3.8443, 7.6886, 7.6886], [3.8443, 9.61075, 9.61075], [5.76645, 7.6886, 9.61075], [5.76645, 9.61075, 7.6886], [7.6886, 0.0, 0.0], [7.6886, 1.92215, 1.92215], [9.61075, 0.0, 1.92215], [9.61075, 1.92215, 0.0], [7.6886, 0.0, 3.8443], [7.6886, 1.92215, 5.76645], [9.61075, 0.0, 5.76645], [9.61075, 1.92215, 3.8443], [7.6886, 0.0, 7.6886], [7.6886, 1.92215, 9.61075], [9.61075, 0.0, 9.61075], [9.61075, 1.92215, 7.6886], [7.6886, 3.8443, 0.0], [7.6886, 5.76645, 1.92215], [9.61075, 3.8443, 1.92215], [9.61075, 5.76645, 0.0], [7.6886, 3.8443, 3.8443], [7.6886, 5.76645, 5.76645], [9.61075, 3.8443, 5.76645], [9.61075, 5.76645, 3.8443], [7.6886, 3.8443, 7.6886], [7.6886, 5.76645, 9.61075], [9.61075, 3.8443, 9.61075], [9.61075, 5.76645, 7.6886], [7.6886, 7.6886, 0.0], [7.6886, 9.61075, 1.92215], [9.61075, 7.6886, 1.92215], [9.61075, 9.61075, 0.0], [7.6886, 7.6886, 3.8443], [7.6886, 9.61075, 5.76645], [9.61075, 7.6886, 5.76645], [9.61075, 9.61075, 3.8443], [7.6886, 7.6886, 7.6886], [7.6886, 9.61075, 9.61075], [9.61075, 7.6886, 9.61075], [9.61075, 9.61075, 7.6886]]}, "relaxed_by_dft_angstrom": {"symbols": ["Ir", "Ir", "Ir", "Ir", "Ir", "Ir", "Ir", "Ir", "Ir", "Ir", "Ir", "Ir", "Ir", "Ir", "Ir", "Ir", "Ir", "Ir", "Ir", "Ir", "Ir", "Ir", "Ir", "Ir", "Ir", "Ir", "Ir", "Ir", "Ir", "Ir", "Ir", "Ir", "Ir", "Ir", "Ir", "Ir", "Ir", "Ir", "Ir", "Ir", "Ir", "Ir", "Ir", "Ir", "Ir", "Ir", "Ir", "Ir", "Ir", "Ir", "Ir", "Ir", "Ir", "Ir", "Ir", "Ir", "Ir", "Ir", "Ir", "Ir", "Ir", "Ir", "Ir", "Ir", "Ir", "Ir", "Ir", "Ir", "Ir", "Ir", "Ir", "Ir", "Ir", "Ir", "Ir", "Ir", "Ir", "Ir", "Ir", "Ir", "Ir", "Ir", "Ir", "Ir", "Ir", "Ir", "Ir", "Ir", "Ir", "Ir", "Ir", "Ir", "Ir", "Ir", "Ir", "Ir", "Ir", "Ir", "Ir", "Ir", "Ir", "Ir", "Ir", "Ir", "Ir", "Ir", "Ir", "Ir"], "cell": [[11.5329, 0.0, 0.0], [0.0, 11.5329, 0.0], [0.0, 0.0, 11.5329]], "positions": [[-0.0, -0.0, -0.0], [-0.0, 1.92215, 1.92215], [1.92215, -0.0, 1.92215], [1.92215, 1.92215, -0.0], [-0.0, -0.0, 3.8443], [-0.0, 1.92215, 5.76645], [1.92215, -0.0, 5.76645], [1.92215, 1.92215, 3.8443], [-0.0, -0.0, 7.6886], [-0.0, 1.92215, 9.61075], [1.92215, -0.0, 9.61075], [1.92215, 1.92215, 7.6886], [-0.0, 3.8443, -0.0], [-0.0, 5.76645, 1.92215], [1.92215, 3.8443, 1.92215], [1.92215, 5.76645, -0.0], [-0.0, 3.8443, 3.8443], [-0.0, 5.76645, 5.76645], [1.92215, 3.8443, 5.76645], [1.92215, 5.76645, 3.8443], [-0.0, 3.8443, 7.6886], [-0.0, 5.76645, 9.61075], [1.92215, 3.8443, 9.61075], [1.92215, 5.76645, 7.6886], [-0.0, 7.6886, -0.0], [-0.0, 9.61075, 1.92215], [1.92215, 7.6886, 1.92215], [1.92215, 9.61075, -0.0], [-0.0, 7.6886, 3.8443], [-0.0, 9.61075, 5.76645], [1.92215, 7.6886, 5.76645], [1.92215, 9.61075, 3.8443], [-0.0, 7.6886, 7.6886], [-0.0, 9.61075, 9.61075], [1.92215, 7.6886, 9.61075], [1.92215, 9.61075, 7.6886], [3.8443, -0.0, -0.0], [3.8443, 1.92215, 1.92215], [5.76645, -0.0, 1.92215], [5.76645, 1.92215, -0.0], [3.8443, -0.0, 3.8443], [3.8443, 1.92215, 5.76645], [5.76645, -0.0, 5.76645], [5.76645, 1.92215, 3.8443], [3.8443, -0.0, 7.6886], [3.8443, 1.92215, 9.61075], [5.76645, -0.0, 9.61075], [5.76645, 1.92215, 7.6886], [3.8443, 3.8443, -0.0], [3.8443, 5.76645, 1.92215], [5.76645, 3.8443, 1.92215], [5.76645, 5.76645, -0.0], [3.8443, 3.8443, 3.8443], [3.8443, 5.76645, 5.76645], [5.76645, 3.8443, 5.76645], [5.76645, 5.76645, 3.8443], [3.8443, 3.8443, 7.6886], [3.8443, 5.76645, 9.61075], [5.76645, 3.8443, 9.61075], [5.76645, 5.76645, 7.6886], [3.8443, 7.6886, -0.0], [3.8443, 9.61075, 1.92215], [5.76645, 7.6886, 1.92215], [5.76645, 9.61075, -0.0], [3.8443, 7.6886, 3.8443], [3.8443, 9.61075, 5.76645], [5.76645, 7.6886, 5.76645], [5.76645, 9.61075, 3.8443], [3.8443, 7.6886, 7.6886], [3.8443, 9.61075, 9.61075], [5.76645, 7.6886, 9.61075], [5.76645, 9.61075, 7.6886], [7.6886, -0.0, -0.0], [7.6886, 1.92215, 1.92215], [9.61075, -0.0, 1.92215], [9.61075, 1.92215, -0.0], [7.6886, -0.0, 3.8443], [7.6886, 1.92215, 5.76645], [9.61075, -0.0, 5.76645], [9.61075, 1.92215, 3.8443], [7.6886, -0.0, 7.6886], [7.6886, 1.92215, 9.61075], [9.61075, -0.0, 9.61075], [9.61075, 1.92215, 7.6886], [7.6886, 3.8443, -0.0], [7.6886, 5.76645, 1.92215], [9.61075, 3.8443, 1.92215], [9.61075, 5.76645, -0.0], [7.6886, 3.8443, 3.8443], [7.6886, 5.76645, 5.76645], [9.61075, 3.8443, 5.76645], [9.61075, 5.76645, 3.8443], [7.6886, 3.8443, 7.6886], [7.6886, 5.76645, 9.61075], [9.61075, 3.8443, 9.61075], [9.61075, 5.76645, 7.6886], [7.6886, 7.6886, -0.0], [7.6886, 9.61075, 1.92215], [9.61075, 7.6886, 1.92215], [9.61075, 9.61075, -0.0], [7.6886, 7.6886, 3.8443], [7.6886, 9.61075, 5.76645], [9.61075, 7.6886, 5.76645], [9.61075, 9.61075, 3.8443], [7.6886, 7.6886, 7.6886], [7.6886, 9.61075, 9.61075], [9.61075, 7.6886, 9.61075], [9.61075, 9.61075, 7.6886]]}}, {"cell": "grain with one Pb", "site": "in place of one Ir, 12 neighbours at 2.79 Å and the next at 3.84", "energy_from_the_grain_eV": 0.0, "k_mesh": [6, 6, 6], "energy_eV": -1290431.411049564, "stress_GPa": [[-1.975, -0.0, -0.0], [-0.0, -1.975, -0.0], [-0.0, -0.0, -1.975]], "total_site_moment_bohr_magnetons": 0.0, "start_made_by": "relaxation in the learned potential PET-OMat", "start_angstrom": {"symbols": ["Pb", "Ir", "Ir", "Ir", "Ir", "Ir", "Ir", "Ir", "Ir", "Ir", "Ir", "Ir", "Ir", "Ir", "Ir", "Ir", "Ir", "Ir", "Ir", "Ir", "Ir", "Ir", "Ir", "Ir", "Ir", "Ir", "Ir", "Ir", "Ir", "Ir", "Ir", "Ir", "Ir", "Ir", "Ir", "Ir", "Ir", "Ir", "Ir", "Ir", "Ir", "Ir", "Ir", "Ir", "Ir", "Ir", "Ir", "Ir", "Ir", "Ir", "Ir", "Ir", "Ir", "Ir", "Ir", "Ir", "Ir", "Ir", "Ir", "Ir", "Ir", "Ir", "Ir", "Ir", "Ir", "Ir", "Ir", "Ir", "Ir", "Ir", "Ir", "Ir", "Ir", "Ir", "Ir", "Ir", "Ir", "Ir", "Ir", "Ir", "Ir", "Ir", "Ir", "Ir", "Ir", "Ir", "Ir", "Ir", "Ir", "Ir", "Ir", "Ir", "Ir", "Ir", "Ir", "Ir", "Ir", "Ir", "Ir", "Ir", "Ir", "Ir", "Ir", "Ir", "Ir", "Ir", "Ir", "Ir"], "cell": [[11.5329, 0.0, 0.0], [0.0, 11.5329, 0.0], [0.0, 0.0, 11.5329]], "positions": [[0.001142, 0.002503, 0.005775], [0.001142, 1.977908, 1.98118], [1.976547, 0.002503, 1.98118], [1.976547, 1.977908, 0.005775], [0.001142, 0.002503, 3.843067], [0.001142, 1.926559, 5.772225], [1.925198, 0.002503, 5.772225], [1.926436, 1.927798, 3.857622], [0.001142, 0.002503, 7.701384], [0.001142, 1.977908, 9.56327], [1.976547, 0.002503, 9.56327], [1.926436, 1.927798, 7.686829], [0.001142, 3.839795, 0.005775], [0.001142, 5.768953, 1.929831], [1.926436, 3.85435, 1.93107], [1.925198, 5.768953, 0.005775], [0.001142, 3.862362, 3.865634], [0.001142, 5.768953, 5.772225], [1.92806, 3.847909, 5.772225], [1.92806, 5.768953, 3.851181], [0.001142, 3.862362, 7.678816], [0.001142, 5.768953, 9.614619], [1.926436, 3.85435, 9.613381], [1.92806, 5.768953, 7.693269], [0.001142, 7.698112, 0.005775], [0.001142, 9.559998, 1.98118], [1.926436, 7.683557, 1.93107], [1.976547, 9.559998, 0.005775], [0.001142, 7.675544, 3.865634], [0.001142, 9.611347, 5.772225], [1.92806, 7.689997, 5.772225], [1.926436, 9.610108, 3.857622], [0.001142, 7.675544, 7.678816], [0.001142, 9.559998, 9.56327], [1.926436, 7.683557, 9.613381], [1.926436, 9.610108, 7.686829], [3.838433, 0.002503, 0.005775], [3.852988, 1.927798, 1.93107], [5.767592, 0.002503, 1.929831], [5.767592, 1.926559, 0.005775], [3.861001, 0.002503, 3.865634], [3.846548, 1.929422, 5.772225], [5.767592, 0.002503, 5.772225], [5.767592, 1.929422, 3.851181], [3.861001, 0.002503, 7.678816], [3.852988, 1.927798, 9.613381], [5.767592, 0.002503, 9.614619], [5.767592, 1.929422, 7.693269], [3.861001, 3.862362, 0.005775], [3.846548, 5.768953, 1.932694], [5.767592, 3.847909, 1.932694], [5.767592, 5.768953, 0.005775], [3.846511, 3.847873, 3.851145], [3.847098, 5.768953, 5.772225], [5.767592, 3.848459, 5.772225], [5.767592, 5.768953, 3.851731], [3.846511, 3.847873, 7.693306], [3.846548, 5.768953, 9.611756], [5.767592, 3.847909, 9.611756], [5.767592, 5.768953, 7.692719], [3.861001, 7.675544, 0.005775], [3.852988, 9.610108, 1.93107], [5.767592, 7.689997, 1.932694], [5.767592, 9.611347, 0.005775], [3.846511, 7.690034, 3.851145], [3.846548, 9.608484, 5.772225], [5.767592, 7.689447, 5.772225], [5.767592, 9.608484, 3.851181], [3.846511, 7.690034, 7.693306], [3.852988, 9.610108, 9.613381], [5.767592, 7.689997, 9.611756], [5.767592, 9.608484, 7.693269], [7.69675, 0.002503, 0.005775], [7.682195, 1.927798, 1.93107], [9.558637, 0.002503, 1.98118], [9.558637, 1.977908, 0.005775], [7.674182, 0.002503, 3.865634], [7.688635, 1.929422, 5.772225], [9.609986, 0.002503, 5.772225], [9.608747, 1.927798, 3.857622], [7.674182, 0.002503, 7.678816], [7.682195, 1.927798, 9.613381], [9.558637, 0.002503, 9.56327], [9.608747, 1.927798, 7.686829], [7.674182, 3.862362, 0.005775], [7.688635, 5.768953, 1.932694], [9.608747, 3.85435, 1.93107], [9.609986, 5.768953, 0.005775], [7.688672, 3.847873, 3.851145], [7.688086, 5.768953, 5.772225], [9.607123, 3.847909, 5.772225], [9.607123, 5.768953, 3.851181], [7.688672, 3.847873, 7.693306], [7.688635, 5.768953, 9.611756], [9.608747, 3.85435, 9.613381], [9.607123, 5.768953, 7.693269], [7.674182, 7.675544, 0.005775], [7.682195, 9.610108, 1.93107], [9.608747, 7.683557, 1.93107], [9.558637, 9.559998, 0.005775], [7.688672, 7.690034, 3.851145], [7.688635, 9.608484, 5.772225], [9.607123, 7.689997, 5.772225], [9.608747, 9.610108, 3.857622], [7.688672, 7.690034, 7.693306], [7.682195, 9.610108, 9.613381], [9.608747, 7.683557, 9.613381], [9.608747, 9.610108, 7.686829]]}, "relaxed_by_dft_angstrom": {"symbols": ["Pb", "Ir", "Ir", "Ir", "Ir", "Ir", "Ir", "Ir", "Ir", "Ir", "Ir", "Ir", "Ir", "Ir", "Ir", "Ir", "Ir", "Ir", "Ir", "Ir", "Ir", "Ir", "Ir", "Ir", "Ir", "Ir", "Ir", "Ir", "Ir", "Ir", "Ir", "Ir", "Ir", "Ir", "Ir", "Ir", "Ir", "Ir", "Ir", "Ir", "Ir", "Ir", "Ir", "Ir", "Ir", "Ir", "Ir", "Ir", "Ir", "Ir", "Ir", "Ir", "Ir", "Ir", "Ir", "Ir", "Ir", "Ir", "Ir", "Ir", "Ir", "Ir", "Ir", "Ir", "Ir", "Ir", "Ir", "Ir", "Ir", "Ir", "Ir", "Ir", "Ir", "Ir", "Ir", "Ir", "Ir", "Ir", "Ir", "Ir", "Ir", "Ir", "Ir", "Ir", "Ir", "Ir", "Ir", "Ir", "Ir", "Ir", "Ir", "Ir", "Ir", "Ir", "Ir", "Ir", "Ir", "Ir", "Ir", "Ir", "Ir", "Ir", "Ir", "Ir", "Ir", "Ir", "Ir", "Ir"], "cell": [[11.5329, 0.0, 0.0], [0.0, 11.5329, 0.0], [0.0, 0.0, 11.5329]], "positions": [[0.001142, 0.002503, 0.005775], [0.001142, 1.972959, 1.976231], [1.971598, 0.002503, 1.976231], [1.971598, 1.972959, 0.005775], [0.001142, 0.002503, 3.843174], [0.001142, 1.924267, 5.772225], [1.922905, 0.002503, 5.772225], [1.927358, 1.928719, 3.856495], [0.001142, 0.002503, 7.701276], [0.001142, 1.972959, 9.568219], [1.971598, 0.002503, 9.568219], [1.927358, 1.928719, 7.687955], [0.001142, 3.839902, 0.005775], [0.001142, 5.768953, 1.927539], [1.927358, 3.853223, 1.931991], [1.922905, 5.768953, 0.005775], [0.001142, 3.863815, 3.867087], [0.001142, 5.768953, 5.772225], [1.927852, 3.847465, 5.772225], [1.927852, 5.768953, 3.850737], [0.001142, 3.863815, 7.677364], [0.001142, 5.768953, 9.616912], [1.927358, 3.853223, 9.612459], [1.927852, 5.768953, 7.693714], [0.001142, 7.698004, 0.005775], [0.001142, 9.564947, 1.976231], [1.927358, 7.684683, 1.931991], [1.971598, 9.564947, 0.005775], [0.001142, 7.674092, 3.867087], [0.001142, 9.61364, 5.772225], [1.927852, 7.690442, 5.772225], [1.927358, 9.609187, 3.856495], [0.001142, 7.674092, 7.677364], [0.001142, 9.564947, 9.568219], [1.927358, 7.684683, 9.612459], [1.927358, 9.609187, 7.687955], [3.838541, 0.002503, 0.005775], [3.851862, 1.928719, 1.931991], [5.767592, 0.002503, 1.927539], [5.767592, 1.924267, 0.005775], [3.862453, 0.002503, 3.867087], [3.846103, 1.929213, 5.772225], [5.767592, 0.002503, 5.772225], [5.767592, 1.929213, 3.850737], [3.862453, 0.002503, 7.677364], [3.851862, 1.928719, 9.612459], [5.767592, 0.002503, 9.616912], [5.767592, 1.929213, 7.693714], [3.862453, 3.863815, 0.005775], [3.846103, 5.768953, 1.932486], [5.767592, 3.847465, 1.932486], [5.767592, 5.768953, 0.005775], [3.846702, 3.848064, 3.851336], [3.847326, 5.768953, 5.772225], [5.767592, 3.848687, 5.772225], [5.767592, 5.768953, 3.851959], [3.846702, 3.848064, 7.693114], [3.846103, 5.768953, 9.611965], [5.767592, 3.847465, 9.611965], [5.767592, 5.768953, 7.692491], [3.862453, 7.674092, 0.005775], [3.851862, 9.609187, 1.931991], [5.767592, 7.690442, 1.932486], [5.767592, 9.61364, 0.005775], [3.846702, 7.689842, 3.851336], [3.846103, 9.608693, 5.772225], [5.767592, 7.689219, 5.772225], [5.767592, 9.608693, 3.850737], [3.846702, 7.689842, 7.693114], [3.851862, 9.609187, 9.612459], [5.767592, 7.690442, 9.611965], [5.767592, 9.608693, 7.693714], [7.696642, 0.002503, 0.005775], [7.683322, 1.928719, 1.931991], [9.563585, 0.002503, 1.976231], [9.563585, 1.972959, 0.005775], [7.67273, 0.002503, 3.867087], [7.68908, 1.929213, 5.772225], [9.612278, 0.002503, 5.772225], [9.607826, 1.928719, 3.856495], [7.67273, 0.002503, 7.677364], [7.683322, 1.928719, 9.612459], [9.563585, 0.002503, 9.568219], [9.607826, 1.928719, 7.687955], [7.67273, 3.863815, 0.005775], [7.68908, 5.768953, 1.932486], [9.607826, 3.853223, 1.931991], [9.612278, 5.768953, 0.005775], [7.688481, 3.848064, 3.851336], [7.687858, 5.768953, 5.772225], [9.607331, 3.847465, 5.772225], [9.607331, 5.768953, 3.850737], [7.688481, 3.848064, 7.693114], [7.68908, 5.768953, 9.611965], [9.607826, 3.853223, 9.612459], [9.607331, 5.768953, 7.693714], [7.67273, 7.674092, 0.005775], [7.683322, 9.609187, 1.931991], [9.607826, 7.684683, 1.931991], [9.563585, 9.564947, 0.005775], [7.688481, 7.689842, 3.851336], [7.68908, 9.608693, 5.772225], [9.607331, 7.690442, 5.772225], [9.607826, 9.609187, 3.856495], [7.688481, 7.689842, 7.693114], [7.683322, 9.609187, 9.612459], [9.607826, 7.684683, 9.612459], [9.607826, 9.609187, 7.687955]]}}, {"cell": "clean Σ5(210) tilt boundary", "k_mesh": [4, 4, 2], "energy_eV": -1051473.5005912539, "stress_GPa": [[4.3526, 0.0093, -0.1325], [0.0093, 4.9771, -0.5506], [-0.1325, -0.5506, -0.8542]], "total_site_moment_bohr_magnetons": 0.0, "start_made_by": "relaxation in the learned potential PET-OMat", "start_angstrom": {"symbols": ["Ir", "Ir", "Ir", "Ir", "Ir", "Ir", "Ir", "Ir", "Ir", "Ir", "Ir", "Ir", "Ir", "Ir", "Ir", "Ir", "Ir", "Ir", "Ir", "Ir", "Ir", "Ir", "Ir", "Ir", "Ir", "Ir", "Ir", "Ir", "Ir", "Ir", "Ir", "Ir", "Ir", "Ir", "Ir", "Ir", "Ir", "Ir", "Ir", "Ir", "Ir", "Ir", "Ir", "Ir", "Ir", "Ir", "Ir", "Ir", "Ir", "Ir", "Ir", "Ir", "Ir", "Ir", "Ir", "Ir", "Ir", "Ir", "Ir", "Ir", "Ir", "Ir", "Ir", "Ir", "Ir", "Ir", "Ir", "Ir", "Ir", "Ir", "Ir", "Ir", "Ir", "Ir", "Ir", "Ir", "Ir", "Ir", "Ir", "Ir", "Ir", "Ir", "Ir", "Ir", "Ir", "Ir", "Ir", "Ir"], "cell": [[7.6886, 0.0, 0.0], [0.0, 8.596116, 0.0], [1.890114, -0.787977, 19.69206]], "positions": [[5.745089, 3.503248, 15.555771], [5.747424, 0.955729, 16.19717], [3.823644, 2.66085, 17.117439], [3.823365, 0.11737, 18.029207], [5.74536, 1.806899, 18.804414], [9.588914, -0.77176, 19.70333], [1.931605, 1.735617, 0.910186], [3.853599, 3.425146, 1.685393], [3.85332, 0.881667, 2.597161], [1.929541, 2.586787, 3.51743], [1.931875, 0.039269, 4.158829], [3.830864, 1.742707, 14.346239], [5.760221, 3.463011, 13.145209], [1.914911, 0.926556, 12.472252], [3.837182, 2.613787, 11.614304], [3.838353, 0.076797, 10.681749], [1.916332, 1.771258, 9.8573], [3.838612, 3.46572, 9.032851], [3.839782, 0.92873, 8.100296], [5.762053, 2.61596, 7.242348], [1.916743, 0.079505, 6.569391], [3.8461, 1.79981, 5.368361], [7.667239, 7.801306, 15.555771], [7.669574, 5.253787, 16.19717], [5.745794, 6.958908, 17.117439], [5.745515, 4.415428, 18.029207], [7.66751, 6.104957, 18.804414], [3.822464, 3.526299, 19.70333], [3.853755, 6.033675, 0.910186], [5.775749, 7.723204, 1.685393], [5.77547, 5.179725, 2.597161], [3.851691, 6.884845, 3.51743], [3.854025, 4.337327, 4.158829], [5.753014, 6.040765, 14.346239], [7.682371, 7.761069, 13.145209], [3.837061, 5.224614, 12.472252], [5.759332, 6.911845, 11.614304], [5.760503, 4.374855, 10.681749], [3.838482, 6.069316, 9.8573], [5.760762, 7.763778, 9.032851], [5.761932, 5.226788, 8.100296], [7.684203, 6.914018, 7.242348], [3.838893, 4.377563, 6.569391], [5.76825, 6.097868, 5.368361], [1.900789, 3.503248, 15.555771], [1.903124, 0.955729, 16.19717], [7.667944, 2.66085, 17.117439], [7.667665, 0.11737, 18.029207], [1.90106, 1.806899, 18.804414], [5.744614, -0.77176, 19.70333], [5.775905, 1.735617, 0.910186], [7.697899, 3.425146, 1.685393], [7.69762, 0.881667, 2.597161], [5.773841, 2.586787, 3.51743], [5.776175, 0.039269, 4.158829], [7.675164, 1.742707, 14.346239], [1.915921, 3.463011, 13.145209], [5.759211, 0.926556, 12.472252], [7.681482, 2.613787, 11.614304], [7.682653, 0.076797, 10.681749], [5.760632, 1.771258, 9.8573], [7.682912, 3.46572, 9.032851], [7.684082, 0.92873, 8.100296], [1.917753, 2.61596, 7.242348], [5.761043, 0.079505, 6.569391], [7.6904, 1.79981, 5.368361], [3.822939, 7.801306, 15.555771], [3.825274, 5.253787, 16.19717], [1.901494, 6.958908, 17.117439], [1.901215, 4.415428, 18.029207], [3.82321, 6.104957, 18.804414], [7.666764, 3.526299, 19.70333], [7.698055, 6.033675, 0.910186], [1.931449, 7.723204, 1.685393], [1.93117, 5.179725, 2.597161], [7.695991, 6.884845, 3.51743], [7.698325, 4.337327, 4.158829], [1.908714, 6.040765, 14.346239], [3.838071, 7.761069, 13.145209], [7.681361, 5.224614, 12.472252], [1.915032, 6.911845, 11.614304], [1.916203, 4.374855, 10.681749], [7.682782, 6.069316, 9.8573], [1.916462, 7.763778, 9.032851], [1.917632, 5.226788, 8.100296], [3.839903, 6.914018, 7.242348], [7.683193, 4.377563, 6.569391], [1.92395, 6.097868, 5.368361]]}, "relaxed_by_dft_angstrom": {"symbols": ["Ir", "Ir", "Ir", "Ir", "Ir", "Ir", "Ir", "Ir", "Ir", "Ir", "Ir", "Ir", "Ir", "Ir", "Ir", "Ir", "Ir", "Ir", "Ir", "Ir", "Ir", "Ir", "Ir", "Ir", "Ir", "Ir", "Ir", "Ir", "Ir", "Ir", "Ir", "Ir", "Ir", "Ir", "Ir", "Ir", "Ir", "Ir", "Ir", "Ir", "Ir", "Ir", "Ir", "Ir", "Ir", "Ir", "Ir", "Ir", "Ir", "Ir", "Ir", "Ir", "Ir", "Ir", "Ir", "Ir", "Ir", "Ir", "Ir", "Ir", "Ir", "Ir", "Ir", "Ir", "Ir", "Ir", "Ir", "Ir", "Ir", "Ir", "Ir", "Ir", "Ir", "Ir", "Ir", "Ir", "Ir", "Ir", "Ir", "Ir", "Ir", "Ir", "Ir", "Ir", "Ir", "Ir", "Ir", "Ir"], "cell": [[7.6886, 0.0, 0.0], [0.0, 8.596116, 0.0], [1.890114, -0.787977, 19.69206]], "positions": [[5.74507, 3.507151, 15.552543], [5.747005, 0.956034, 16.211395], [3.823816, 2.675228, 17.130633], [3.823173, 0.119091, 18.03017], [5.745044, 1.812595, 18.803664], [9.588914, -0.771759, 19.70333], [1.93192, 1.729922, 0.910936], [3.853791, 3.423425, 1.68443], [3.853148, 0.867288, 2.583967], [1.929959, 2.586482, 3.503205], [1.931894, 0.035366, 4.162057], [3.831095, 1.735178, 14.336162], [5.760134, 3.450643, 13.148311], [1.9144, 0.919624, 12.457436], [3.837119, 2.622709, 11.604818], [3.838188, 0.066675, 10.683471], [1.916332, 1.771258, 9.8573], [3.838776, 3.475842, 9.031129], [3.839846, 0.919807, 8.109782], [5.762564, 2.622892, 7.257164], [1.91683, 0.091873, 6.566289], [3.84587, 1.807338, 5.378438], [7.66722, 7.805209, 15.552543], [7.669155, 5.254092, 16.211395], [5.745966, 6.973286, 17.130633], [5.745323, 4.417149, 18.03017], [7.667194, 6.110653, 18.803664], [3.822464, 3.526299, 19.70333], [3.85407, 6.02798, 0.910936], [5.775941, 7.721483, 1.68443], [5.775298, 5.165346, 2.583967], [3.852109, 6.88454, 3.503205], [3.854044, 4.333424, 4.162057], [5.753245, 6.033236, 14.336162], [7.682284, 7.748701, 13.148311], [3.83655, 5.217682, 12.457436], [5.759269, 6.920767, 11.604818], [5.760338, 4.364733, 10.683471], [3.838482, 6.069316, 9.8573], [5.760926, 7.7739, 9.031129], [5.761996, 5.217865, 8.109782], [7.684714, 6.92095, 7.257164], [3.83898, 4.389931, 6.566289], [5.76802, 6.105396, 5.378438], [1.90077, 3.507151, 15.552543], [1.902705, 0.956034, 16.211395], [7.668116, 2.675228, 17.130633], [7.667473, 0.119091, 18.03017], [1.900744, 1.812595, 18.803664], [5.744614, -0.771759, 19.70333], [5.77622, 1.729922, 0.910936], [7.698091, 3.423425, 1.68443], [7.697448, 0.867288, 2.583967], [5.774259, 2.586482, 3.503205], [5.776194, 0.035366, 4.162057], [7.675395, 1.735178, 14.336162], [1.915834, 3.450643, 13.148311], [5.7587, 0.919624, 12.457436], [7.681419, 2.622709, 11.604818], [7.682488, 0.066675, 10.683471], [5.760632, 1.771258, 9.8573], [7.683076, 3.475842, 9.031129], [7.684146, 0.919807, 8.109782], [1.918264, 2.622892, 7.257164], [5.76113, 0.091873, 6.566289], [7.69017, 1.807338, 5.378438], [3.82292, 7.805209, 15.552543], [3.824855, 5.254092, 16.211395], [1.901666, 6.973286, 17.130633], [1.901023, 4.417149, 18.03017], [3.822894, 6.110653, 18.803664], [7.666764, 3.526299, 19.70333], [7.69837, 6.02798, 0.910936], [1.931641, 7.721483, 1.68443], [1.930998, 5.165346, 2.583967], [7.696409, 6.88454, 3.503205], [7.698344, 4.333424, 4.162057], [1.908945, 6.033236, 14.336162], [3.837984, 7.748701, 13.148311], [7.68085, 5.217682, 12.457436], [1.914969, 6.920767, 11.604818], [1.916038, 4.364733, 10.683471], [7.682782, 6.069316, 9.8573], [1.916626, 7.7739, 9.031129], [1.917696, 5.217865, 8.109782], [3.840414, 6.92095, 7.257164], [7.68328, 4.389931, 6.566289], [1.92372, 6.105396, 5.378438]]}}, {"cell": "Σ5(210) tilt boundary with one Pb", "site": "in place of one Ir, 0.0 Å from site 3, 12 neighbours at 2.87–2.99 Å and the next at 3.84", "energy_from_the_grain_eV": -1.812, "k_mesh": [4, 4, 2], "energy_eV": -1051444.9926130946, "stress_GPa": [[2.4994, 0.0068, -0.13], [0.0068, 3.0314, -0.3458], [-0.13, -0.3458, -3.7568]], "total_site_moment_bohr_magnetons": 0.0, "start_made_by": "relaxation in the learned potential PET-OMat", "start_angstrom": {"symbols": ["Ir", "Ir", "Ir", "Ir", "Ir", "Ir", "Ir", "Ir", "Ir", "Ir", "Ir", "Ir", "Ir", "Ir", "Ir", "Ir", "Ir", "Ir", "Ir", "Ir", "Ir", "Ir", "Ir", "Ir", "Ir", "Ir", "Ir", "Ir", "Ir", "Ir", "Ir", "Ir", "Ir", "Ir", "Ir", "Ir", "Ir", "Ir", "Ir", "Ir", "Ir", "Ir", "Ir", "Ir", "Ir", "Ir", "Ir", "Ir", "Ir", "Ir", "Ir", "Ir", "Ir", "Ir", "Ir", "Ir", "Ir", "Ir", "Ir", "Ir", "Ir", "Ir", "Ir", "Ir", "Ir", "Ir", "Ir", "Ir", "Ir", "Ir", "Ir", "Ir", "Ir", "Ir", "Ir", "Ir", "Ir", "Ir", "Ir", "Ir", "Ir", "Ir", "Ir", "Ir", "Ir", "Ir", "Ir", "Pb"], "cell": [[7.6886, 0.0, 0.0], [0.0, 8.596116, 0.0], [1.890114, -0.787977, 19.69206]], "positions": [[5.745749, 3.515999, 15.553767], [5.750737, 0.962629, 16.20804], [3.825657, 2.681593, 17.126348], [3.82548, 0.128515, 18.024612], [5.749446, 1.819032, 18.789098], [9.591479, -0.760226, 19.693631], [1.934263, 1.738842, 0.898029], [3.85513, 3.436864, 1.661403], [3.863973, 0.891566, 2.574465], [1.932435, 2.643753, 3.480943], [1.934141, 0.118017, 4.147079], [3.830548, 1.736785, 14.343709], [5.757387, 3.435718, 13.161551], [1.912105, 0.90462, 12.479295], [3.835817, 2.604935, 11.632975], [3.834919, 0.055739, 10.704558], [1.913715, 1.758092, 9.882564], [3.83651, 3.465593, 9.068738], [3.84426, 0.919879, 8.132499], [5.75971, 2.601354, 7.31097], [1.914256, 0.141046, 6.588012], [3.842687, 1.814181, 5.379814], [7.669691, 7.812441, 15.554624], [7.671224, 5.260894, 16.209724], [5.746138, 6.981785, 17.124973], [5.749039, 4.428166, 18.014627], [7.669128, 6.11913, 18.787529], [3.82456, 3.523111, 19.665739], [3.849731, 6.039513, 0.87986], [5.778728, 7.749373, 1.645987], [5.777608, 5.179016, 2.546468], [3.900098, 6.920805, 3.409435], [3.908412, 4.329545, 4.152343], [5.751676, 6.037232, 14.345872], [7.683281, 7.738125, 13.160248], [3.83462, 5.204936, 12.495493], [5.756728, 6.903111, 11.640418], [5.757962, 4.354372, 10.710608], [3.830797, 6.054717, 9.902954], [5.757968, 7.77767, 9.083639], [5.759152, 5.210801, 8.156286], [7.643579, 6.93594, 7.363281], [3.887952, 4.35325, 6.583639], [5.766382, 6.101506, 5.382265], [1.904123, 3.518146, 15.553919], [1.903131, 0.963375, 16.207886], [7.670434, 2.68263, 17.123012], [7.669804, 0.128979, 18.017728], [1.900764, 1.819123, 18.789055], [5.746226, -0.760248, 19.693885], [5.778624, 1.745729, 0.880608], [7.701571, 3.436871, 1.660888], [7.69146, 0.8919, 2.574888], [5.776862, 2.584935, 3.464491], [5.777931, 0.051323, 4.165579], [7.674324, 1.735803, 14.340848], [1.912648, 3.429355, 13.161915], [5.75621, 0.905448, 12.489513], [7.677864, 2.604461, 11.632849], [7.680298, 0.055593, 10.703716], [5.757875, 1.760477, 9.901128], [7.680585, 3.465564, 9.068257], [7.6748, 0.920041, 8.1318], [1.915359, 2.654427, 7.296661], [5.758371, 0.076792, 6.575209], [7.692538, 1.812732, 5.379431], [3.82456, 7.816365, 15.556627], [3.826835, 5.262744, 16.210182], [1.905659, 6.98159, 17.125563], [1.90191, 4.42889, 18.016426], [3.825464, 6.12291, 18.798355], [7.668625, 3.53778, 19.688401], [7.707153, 6.039591, 0.879632], [1.93387, 7.730859, 1.696261], [1.933258, 5.133705, 2.520846], [7.653808, 6.921429, 3.409131], [7.647322, 4.328882, 4.153512], [1.908781, 6.037767, 14.346231], [3.830969, 7.737848, 13.161197], [7.677962, 5.205048, 12.495516], [1.912773, 6.910981, 11.624169], [1.913268, 4.343204, 10.731328], [7.684781, 6.055141, 9.902569], [1.913908, 7.760252, 9.036536], [1.914368, 5.166366, 8.185674], [3.875631, 6.936919, 7.363311], [7.628769, 4.354296, 6.584181], [1.924534, 6.119941, 5.378701]]}, "relaxed_by_dft_angstrom": {"symbols": ["Ir", "Ir", "Ir", "Ir", "Ir", "Ir", "Ir", "Ir", "Ir", "Ir", "Ir", "Ir", "Ir", "Ir", "Ir", "Ir", "Ir", "Ir", "Ir", "Ir", "Ir", "Ir", "Ir", "Ir", "Ir", "Ir", "Ir", "Ir", "Ir", "Ir", "Ir", "Ir", "Ir", "Ir", "Ir", "Ir", "Ir", "Ir", "Ir", "Ir", "Ir", "Ir", "Ir", "Ir", "Ir", "Ir", "Ir", "Ir", "Ir", "Ir", "Ir", "Ir", "Ir", "Ir", "Ir", "Ir", "Ir", "Ir", "Ir", "Ir", "Ir", "Ir", "Ir", "Ir", "Ir", "Ir", "Ir", "Ir", "Ir", "Ir", "Ir", "Ir", "Ir", "Ir", "Ir", "Ir", "Ir", "Ir", "Ir", "Ir", "Ir", "Ir", "Ir", "Ir", "Ir", "Ir", "Ir", "Pb"], "cell": [[7.6886, 0.0, 0.0], [0.0, 8.596116, 0.0], [1.890114, -0.787977, 19.69206]], "positions": [[5.744279, 3.517103, 15.555768], [5.751159, 0.964476, 16.208634], [3.82353, 2.684166, 17.129159], [3.823826, 0.133195, 18.023705], [5.747785, 1.823344, 18.793835], [9.590777, -0.756761, 19.69658], [1.932622, 1.745366, 0.892544], [3.849712, 3.44381, 1.667706], [3.862714, 0.896435, 2.57255], [1.930456, 2.64516, 3.477097], [1.931962, 0.130377, 4.150786], [3.831618, 1.73086, 14.337018], [5.759086, 3.431352, 13.163613], [1.912925, 0.905068, 12.479036], [3.836811, 2.602812, 11.630901], [3.835298, 0.050677, 10.702004], [1.91538, 1.754321, 9.887796], [3.834516, 3.460848, 9.064052], [3.846174, 0.914371, 8.133132], [5.76098, 2.601491, 7.308879], [1.915957, 0.131296, 6.5799], [3.841128, 1.810861, 5.373947], [7.668951, 7.811018, 15.556658], [7.668273, 5.26217, 16.209317], [5.743004, 6.986738, 17.130068], [5.747474, 4.430215, 18.015716], [7.667598, 6.120016, 18.790375], [3.823649, 3.531592, 19.668015], [3.848907, 6.044114, 0.879893], [5.777214, 7.754523, 1.647978], [5.775989, 5.185859, 2.547168], [3.905985, 6.923933, 3.409707], [3.908051, 4.32923, 4.157874], [5.753637, 6.033118, 14.339247], [7.685141, 7.73758, 13.159894], [3.835298, 5.201883, 12.49469], [5.758047, 6.898433, 11.637272], [5.759137, 4.349023, 10.710107], [3.831748, 6.050037, 9.902137], [5.759441, 7.769028, 9.081929], [5.760957, 5.206038, 8.164626], [7.637016, 6.9294, 7.361591], [3.893069, 4.341601, 6.582268], [5.768493, 6.098987, 5.374569], [1.902318, 3.516394, 15.55621], [1.900168, 0.964563, 16.208939], [7.669303, 2.686896, 17.126544], [7.668345, 0.134421, 18.01847], [1.899513, 1.823803, 18.79472], [5.744467, -0.756651, 19.697198], [5.776995, 1.75303, 0.880297], [7.703794, 3.44395, 1.668536], [7.688867, 0.895827, 2.572776], [5.775564, 2.592962, 3.466268], [5.775952, 0.062748, 4.167216], [7.675947, 1.72859, 14.339342], [1.914796, 3.429685, 13.162115], [5.757896, 0.903296, 12.48809], [7.679546, 2.602737, 11.63128], [7.682862, 0.050787, 10.700542], [5.759309, 1.757041, 9.89747], [7.685028, 3.460799, 9.064973], [7.67593, 0.914841, 8.133083], [1.917082, 2.64375, 7.294679], [5.760507, 0.074146, 6.571435], [7.696237, 1.811042, 5.373774], [3.823641, 7.816349, 15.557226], [3.826593, 5.263874, 16.209126], [1.906313, 6.984863, 17.129597], [1.900507, 4.431986, 18.019165], [3.824496, 6.126734, 18.802893], [7.667415, 3.543212, 19.692368], [7.705438, 6.044123, 0.879768], [1.932343, 7.733651, 1.702753], [1.932587, 5.147869, 2.542342], [7.644829, 6.924398, 3.409975], [7.644687, 4.329297, 4.158821], [1.908609, 6.032898, 14.348432], [3.83255, 7.736544, 13.161521], [7.679816, 5.201654, 12.496665], [1.913926, 6.908256, 11.622679], [1.914931, 4.341159, 10.729326], [7.686939, 6.050079, 9.90252], [1.91555, 7.752515, 9.032181], [1.915284, 5.168747, 8.163147], [3.88576, 6.929862, 7.362198], [7.627589, 4.34119, 6.583004], [1.924865, 6.126846, 5.366321]]}}, {"cell": "Σ5(210) tilt boundary with one Pb", "site": "in place of one Ir, 0.4 Å from site 4, 12 neighbours at 2.72–3.35 Å and the next at 3.65", "energy_from_the_grain_eV": -1.356, "k_mesh": [4, 4, 2], "energy_eV": -1051444.570128013, "stress_GPa": [[2.3275, 0.0189, -0.1323], [0.0189, 2.7636, -0.2404], [-0.1323, -0.2404, -2.8811]], "total_site_moment_bohr_magnetons": 0.0, "start_made_by": "relaxation in the learned potential PET-OMat", "start_angstrom": {"symbols": ["Ir", "Ir", "Ir", "Ir", "Ir", "Ir", "Ir", "Ir", "Ir", "Ir", "Ir", "Ir", "Ir", "Ir", "Ir", "Ir", "Ir", "Ir", "Ir", "Ir", "Ir", "Ir", "Ir", "Ir", "Ir", "Ir", "Ir", "Ir", "Ir", "Ir", "Ir", "Ir", "Ir", "Ir", "Ir", "Ir", "Ir", "Ir", "Ir", "Ir", "Ir", "Ir", "Ir", "Ir", "Ir", "Pb", "Ir", "Ir", "Ir", "Ir", "Ir", "Ir", "Ir", "Ir", "Ir", "Ir", "Ir", "Ir", "Ir", "Ir", "Ir", "Ir", "Ir", "Ir", "Ir", "Ir", "Ir", "Ir", "Ir", "Ir", "Ir", "Ir", "Ir", "Ir", "Ir", "Ir", "Ir", "Ir", "Ir", "Ir", "Ir", "Ir", "Ir", "Ir", "Ir", "Ir", "Ir", "Ir"], "cell": [[7.6886, 0.0, 0.0], [0.0, 8.596116, 0.0], [1.890114, -0.787977, 19.69206]], "positions": [[5.748833, 3.45774, 15.57369], [5.747559, 0.920443, 16.237954], [3.826824, 2.673432, 17.182623], [3.834872, 0.064818, 18.062691], [5.748247, 1.770449, 18.82197], [9.591374, -0.80665, 19.712923], [1.934557, 1.692416, 0.930889], [3.856968, 3.383647, 1.702922], [3.856222, 0.840256, 2.615715], [1.93434, 2.556514, 3.527832], [1.93269, -0.00383, 4.175703], [3.992978, 1.823812, 14.219734], [5.755954, 3.536683, 13.127631], [1.912412, 0.95855, 12.435872], [3.83076, 2.675076, 11.587383], [3.826217, 0.11437, 10.671245], [1.91309, 1.82545, 9.841873], [3.839102, 3.528356, 9.022582], [3.836979, 0.966726, 8.104299], [5.759912, 2.667313, 7.252459], [1.912118, 0.142267, 6.571658], [3.842616, 1.815057, 5.409384], [7.565785, 7.688469, 15.566058], [7.647226, 5.210954, 16.251022], [5.748837, 6.943272, 17.233089], [5.748409, 4.376319, 18.051417], [7.677861, 6.055118, 18.840748], [3.822765, 3.483535, 19.738919], [3.857336, 5.984776, 0.940602], [5.773003, 7.685818, 1.700124], [5.775366, 5.133443, 2.610443], [3.854868, 6.854597, 3.524898], [3.857683, 4.290644, 4.178796], [5.751922, 5.994209, 14.333394], [7.679312, 7.816221, 13.154781], [3.825665, 5.270561, 12.456638], [5.75641, 6.964679, 11.599082], [5.756609, 4.416861, 10.674644], [3.834757, 6.119313, 9.863211], [5.757605, 7.823944, 9.030389], [5.759058, 5.266666, 8.107572], [7.681971, 6.962808, 7.259637], [3.83319, 4.446507, 6.571983], [5.765269, 6.115614, 5.407606], [1.904027, 3.621001, 15.556474], [1.9079, 0.880582, 15.78766], [7.669605, 2.671794, 17.181841], [7.660319, 0.064544, 18.063263], [1.903625, 1.765428, 18.828974], [5.747151, -0.807099, 19.750316], [5.780302, 1.692689, 0.930933], [7.701012, 3.384873, 1.717746], [7.700707, 0.832581, 2.598253], [5.776204, 2.556549, 3.527848], [5.782802, -0.002988, 4.176034], [7.513722, 1.823616, 14.223831], [1.912162, 3.47906, 13.157842], [5.755805, 0.946638, 12.398364], [7.6819, 2.674858, 11.587868], [7.687817, 0.114676, 10.671344], [5.756949, 1.817621, 9.842991], [7.675974, 3.527478, 9.024216], [7.680087, 0.966745, 8.105128], [1.91453, 2.666759, 7.257976], [5.757278, 0.140101, 6.572536], [7.687692, 1.81387, 5.406157], [3.932143, 7.685044, 15.565947], [3.851392, 5.209627, 16.250846], [1.904098, 6.892827, 17.163289], [1.903215, 4.347967, 18.078807], [3.818371, 6.054936, 18.840119], [7.671779, 3.483571, 19.738796], [7.701583, 5.989895, 0.955412], [1.940796, 7.685705, 1.69983], [1.937281, 5.133004, 2.609853], [7.699623, 6.857054, 3.524461], [7.702381, 4.293179, 4.173285], [1.90721, 6.076304, 14.341208], [3.833718, 7.816127, 13.154558], [7.685519, 5.270749, 12.456577], [1.91205, 6.976686, 11.600539], [1.912833, 4.412452, 10.685721], [7.67954, 6.119177, 9.863288], [1.913311, 7.818484, 9.021857], [1.913665, 5.260316, 8.118695], [3.836639, 6.96353, 7.26001], [7.680495, 4.445419, 6.569668], [1.920115, 6.115283, 5.411262]]}, "relaxed_by_dft_angstrom": {"symbols": ["Ir", "Ir", "Ir", "Ir", "Ir", "Ir", "Ir", "Ir", "Ir", "Ir", "Ir", "Ir", "Ir", "Ir", "Ir", "Ir", "Ir", "Ir", "Ir", "Ir", "Ir", "Ir", "Ir", "Ir", "Ir", "Ir", "Ir", "Ir", "Ir", "Ir", "Ir", "Ir", "Ir", "Ir", "Ir", "Ir", "Ir", "Ir", "Ir", "Ir", "Ir", "Ir", "Ir", "Ir", "Ir", "Pb", "Ir", "Ir", "Ir", "Ir", "Ir", "Ir", "Ir", "Ir", "Ir", "Ir", "Ir", "Ir", "Ir", "Ir", "Ir", "Ir", "Ir", "Ir", "Ir", "Ir", "Ir", "Ir", "Ir", "Ir", "Ir", "Ir", "Ir", "Ir", "Ir", "Ir", "Ir", "Ir", "Ir", "Ir", "Ir", "Ir", "Ir", "Ir", "Ir", "Ir", "Ir", "Ir"], "cell": [[7.6886, 0.0, 0.0], [0.0, 8.596116, 0.0], [1.890114, -0.787977, 19.69206]], "positions": [[5.748293, 3.448273, 15.575328], [5.748267, 0.913575, 16.239271], [3.827347, 2.65077, 17.174493], [3.833346, 0.059869, 18.059954], [5.746372, 1.765837, 18.828418], [9.590467, -0.812193, 19.714216], [1.930699, 1.687967, 0.924773], [3.855314, 3.376217, 1.699733], [3.853988, 0.837773, 2.611437], [1.932158, 2.553005, 3.527495], [1.932991, -0.010894, 4.177111], [3.994261, 1.821877, 14.23208], [5.757372, 3.539078, 13.123825], [1.913182, 0.973893, 12.428849], [3.834398, 2.682276, 11.59039], [3.828712, 0.121318, 10.67078], [1.915371, 1.833479, 9.842395], [3.839598, 3.534844, 9.022793], [3.839575, 0.976549, 8.100512], [5.76081, 2.673929, 7.253714], [1.913184, 0.152, 6.572114], [3.845787, 1.817997, 5.412044], [7.572623, 7.671513, 15.568005], [7.650955, 5.200916, 16.244142], [5.747728, 6.930614, 17.224127], [5.746917, 4.376696, 18.046423], [7.674305, 6.04486, 18.838956], [3.823207, 3.47774, 19.737041], [3.85581, 5.977354, 0.942099], [5.772118, 7.680616, 1.697892], [5.775194, 5.129498, 2.610634], [3.852951, 6.849527, 3.529219], [3.855726, 4.285767, 4.180108], [5.752398, 5.991654, 14.352888], [7.68511, 7.821906, 13.15516], [3.825949, 5.274939, 12.45952], [5.757405, 6.974894, 11.597559], [5.758602, 4.42869, 10.674169], [3.837654, 6.12635, 9.864532], [5.75883, 7.830208, 9.026637], [5.760607, 5.275485, 8.106854], [7.685786, 6.968889, 7.260145], [3.837311, 4.451289, 6.572067], [5.765858, 6.122594, 5.411099], [1.901816, 3.619157, 15.554599], [1.907867, 0.88583, 15.778928], [7.667285, 2.650101, 17.174503], [7.659543, 0.059865, 18.060608], [1.90214, 1.755181, 18.825923], [5.745441, -0.816686, 19.746158], [5.780249, 1.687212, 0.924496], [7.699166, 3.381804, 1.722352], [7.699449, 0.827778, 2.597838], [5.774353, 2.553829, 3.527723], [5.778914, -0.008216, 4.17643], [7.514108, 1.822562, 14.237229], [1.913402, 3.496952, 13.157942], [5.757093, 0.955254, 12.41016], [7.680439, 2.681737, 11.590074], [7.688363, 0.121882, 10.671452], [5.757967, 1.823854, 9.847477], [7.678681, 3.533301, 9.024919], [7.680703, 0.976972, 8.104066], [1.9165, 2.672596, 7.258968], [5.761076, 0.146342, 6.57299], [7.686225, 1.821018, 5.414777], [3.924534, 7.669247, 15.567718], [3.844285, 5.199825, 16.243193], [1.903067, 6.890411, 17.17198], [1.902491, 4.336295, 18.074825], [3.819292, 6.044897, 18.838782], [7.668534, 3.477341, 19.737271], [7.699698, 5.982573, 0.95166], [1.938394, 7.680861, 1.697788], [1.933878, 5.129198, 2.610345], [7.697025, 6.851335, 3.523514], [7.7011, 4.286944, 4.177094], [1.908801, 6.093627, 14.339091], [3.831079, 7.821848, 13.154593], [7.688137, 5.275344, 12.459657], [1.913312, 6.987361, 11.597681], [1.914429, 4.421516, 10.682124], [7.679513, 6.12628, 9.865428], [1.914987, 7.822855, 9.023009], [1.915245, 5.269691, 8.113219], [3.835634, 6.967735, 7.26019], [7.680689, 4.453059, 6.570921], [1.921416, 6.119931, 5.415018]]}}, {"cell": "Σ5(210) tilt boundary with one Pb", "site": "in place of one Ir, 0.5 Å from site 5, 12 neighbours at 2.71–3.31 Å and the next at 3.62", "energy_from_the_grain_eV": -1.203, "k_mesh": [4, 4, 2], "energy_eV": -1051444.4195948886, "stress_GPa": [[2.4556, -0.0004, -0.1447], [-0.0004, 2.798, -0.488], [-0.1447, -0.488, -2.8068]], "total_site_moment_bohr_magnetons": 0.0, "start_made_by": "relaxation in the learned potential PET-OMat", "start_angstrom": {"symbols": ["Ir", "Ir", "Ir", "Ir", "Ir", "Ir", "Ir", "Ir", "Ir", "Ir", "Ir", "Ir", "Ir", "Ir", "Ir", "Ir", "Ir", "Ir", "Ir", "Ir", "Ir", "Ir", "Ir", "Ir", "Ir", "Ir", "Ir", "Ir", "Ir", "Ir", "Ir", "Ir", "Ir", "Ir", "Ir", "Ir", "Ir", "Ir", "Ir", "Ir", "Ir", "Ir", "Ir", "Ir", "Ir", "Ir", "Ir", "Ir", "Ir", "Ir", "Ir", "Ir", "Ir", "Ir", "Ir", "Ir", "Ir", "Ir", "Ir", "Ir", "Ir", "Ir", "Ir", "Pb", "Ir", "Ir", "Ir", "Ir", "Ir", "Ir", "Ir", "Ir", "Ir", "Ir", "Ir", "Ir", "Ir", "Ir", "Ir", "Ir", "Ir", "Ir", "Ir", "Ir", "Ir", "Ir", "Ir", "Ir"], "cell": [[7.6886, 0.0, 0.0], [0.0, 8.596116, 0.0], [1.890114, -0.787977, 19.69206]], "positions": [[5.746039, 3.46372, 15.5685], [5.748193, 0.92231, 16.221941], [3.82403, 2.636768, 17.132595], [3.823947, 0.076608, 18.031171], [5.74582, 1.770789, 18.805297], [9.586655, -0.815357, 19.700915], [1.932585, 1.682743, 0.893451], [3.846389, 3.384773, 1.674575], [3.851071, 0.827865, 2.573466], [1.931703, 2.557284, 3.481289], [1.932785, 0.014509, 4.166256], [3.826907, 1.745103, 14.37855], [5.758467, 3.50005, 13.173678], [1.913817, 0.972558, 12.507165], [3.83414, 2.676254, 11.620873], [3.834088, 0.135443, 10.712754], [1.914362, 1.826787, 9.895539], [3.846857, 3.545361, 9.062794], [3.828219, 0.956232, 8.146821], [5.760555, 2.673391, 7.288922], [1.914248, -0.023046, 6.569338], [3.993289, 1.696126, 5.241963], [7.666444, 7.75939, 15.567081], [7.670222, 5.219146, 16.218237], [5.747208, 6.930904, 17.132921], [5.746231, 4.37653, 18.032634], [7.668366, 6.06649, 18.807604], [3.823016, 3.489339, 19.698989], [3.853848, 5.985627, 0.91411], [5.77687, 7.678625, 1.678126], [5.776249, 5.129705, 2.581396], [3.848441, 6.839529, 3.502182], [3.85599, 4.276374, 4.174956], [5.750586, 6.042886, 14.374693], [7.679441, 7.815286, 13.172146], [3.844792, 5.265671, 12.477183], [5.758336, 6.982158, 11.63691], [5.759016, 4.430283, 10.728014], [3.83219, 6.140755, 9.901084], [5.760098, 7.835079, 9.058966], [5.761833, 5.273796, 8.203451], [7.657774, 6.98589, 7.311577], [3.934402, 4.53006, 6.580674], [5.76664, 6.164215, 5.396126], [1.901057, 3.462306, 15.562248], [1.902921, 0.922019, 16.224919], [7.669293, 2.638546, 17.135151], [7.668243, 0.076766, 18.029272], [1.901389, 1.770722, 18.805302], [5.747798, -0.815507, 19.700391], [5.776956, 1.69039, 0.895208], [7.707218, 3.384452, 1.67472], [7.70086, 0.827484, 2.574515], [5.775856, 2.575215, 3.444299], [5.775379, -0.036061, 4.144682], [7.675125, 1.744681, 14.377753], [1.915013, 3.518918, 13.162143], [5.757741, 0.969735, 12.477946], [7.682871, 2.676082, 11.621958], [7.684819, 0.135511, 10.713085], [5.759676, 1.829768, 9.876658], [7.671203, 3.545295, 9.064414], [7.693599, 0.957675, 8.146866], [1.923498, 2.718616, 6.78115], [5.761479, 0.152866, 6.590904], [7.545639, 1.694166, 5.249405], [3.825004, 7.758353, 15.568989], [3.82526, 5.219782, 16.222665], [1.90186, 6.931067, 17.131371], [1.901755, 4.375704, 18.029682], [3.823299, 6.069871, 18.814679], [7.66723, 3.486142, 19.706011], [7.70007, 5.98515, 0.913244], [1.93218, 7.679527, 1.686272], [1.931812, 5.120065, 2.586157], [7.701235, 6.838595, 3.502635], [7.698141, 4.275641, 4.175233], [1.907211, 6.044055, 14.368993], [3.838406, 7.816259, 13.1726], [7.670756, 5.265238, 12.477562], [1.914414, 6.968249, 11.655531], [1.914955, 4.419578, 10.684405], [7.687033, 6.140763, 9.901772], [1.915035, 7.857432, 9.080129], [1.916854, 5.315597, 8.141194], [3.864333, 6.987794, 7.311124], [7.590082, 4.525956, 6.580024], [1.924172, 6.081467, 5.375582]]}, "relaxed_by_dft_angstrom": {"symbols": ["Ir", "Ir", "Ir", "Ir", "Ir", "Ir", "Ir", "Ir", "Ir", "Ir", "Ir", "Ir", "Ir", "Ir", "Ir", "Ir", "Ir", "Ir", "Ir", "Ir", "Ir", "Ir", "Ir", "Ir", "Ir", "Ir", "Ir", "Ir", "Ir", "Ir", "Ir", "Ir", "Ir", "Ir", "Ir", "Ir", "Ir", "Ir", "Ir", "Ir", "Ir", "Ir", "Ir", "Ir", "Ir", "Ir", "Ir", "Ir", "Ir", "Ir", "Ir", "Ir", "Ir", "Ir", "Ir", "Ir", "Ir", "Ir", "Ir", "Ir", "Ir", "Ir", "Ir", "Pb", "Ir", "Ir", "Ir", "Ir", "Ir", "Ir", "Ir", "Ir", "Ir", "Ir", "Ir", "Ir", "Ir", "Ir", "Ir", "Ir", "Ir", "Ir", "Ir", "Ir", "Ir", "Ir", "Ir", "Ir"], "cell": [[7.6886, 0.0, 0.0], [0.0, 8.596116, 0.0], [1.890114, -0.787977, 19.69206]], "positions": [[5.745243, 3.465329, 15.568891], [5.749264, 0.923739, 16.22074], [3.824454, 2.636328, 17.131989], [3.822054, 0.076695, 18.033683], [5.743326, 1.771096, 18.805835], [9.586658, -0.810358, 19.701889], [1.931155, 1.689621, 0.899011], [3.847109, 3.393782, 1.67704], [3.851381, 0.833815, 2.578537], [1.929407, 2.559942, 3.484729], [1.930478, 0.020509, 4.168279], [3.825774, 1.74399, 14.386901], [5.760753, 3.495841, 13.17053], [1.914945, 0.965636, 12.515912], [3.829601, 2.671151, 11.616817], [3.835023, 0.131431, 10.711227], [1.916759, 1.824763, 9.891741], [3.85307, 3.535855, 9.062488], [3.834421, 0.960526, 8.14119], [5.763378, 2.666234, 7.287737], [1.916581, -0.041575, 6.569314], [3.989942, 1.705388, 5.241196], [7.664502, 7.759585, 15.568454], [7.66895, 5.219271, 16.221013], [5.745459, 6.933852, 17.133623], [5.743207, 4.378249, 18.03511], [7.666698, 6.068761, 18.807569], [3.821729, 3.492158, 19.702301], [3.852863, 5.991761, 0.914459], [5.775326, 7.683425, 1.680023], [5.774489, 5.134249, 2.582036], [3.847145, 6.851192, 3.505865], [3.852655, 4.290886, 4.173103], [5.749878, 6.03758, 14.381716], [7.679461, 7.807997, 13.173193], [3.846716, 5.259827, 12.470867], [5.760173, 6.976535, 11.636137], [5.760586, 4.428408, 10.720697], [3.835242, 6.138357, 9.89423], [5.76173, 7.819076, 9.057086], [5.763572, 5.273808, 8.190394], [7.663201, 6.979782, 7.300337], [3.921614, 4.5191, 6.581395], [5.767395, 6.162764, 5.39919], [1.899735, 3.462356, 15.566763], [1.899042, 0.922899, 16.223953], [7.666289, 2.640753, 17.135434], [7.667238, 0.077988, 18.03202], [1.900773, 1.772757, 18.805911], [5.745445, -0.811013, 19.701622], [5.775183, 1.698514, 0.897729], [7.70312, 3.392962, 1.676862], [7.697458, 0.833256, 2.578909], [5.773906, 2.580965, 3.457446], [5.773704, -0.01354, 4.143316], [7.676939, 1.74399, 14.379151], [1.917101, 3.514891, 13.165305], [5.759062, 0.970709, 12.468921], [7.690234, 2.671321, 11.617153], [7.686756, 0.131798, 10.711235], [5.761108, 1.821537, 9.88209], [7.669259, 3.535617, 9.062581], [7.691365, 0.961858, 8.140464], [1.923275, 2.695249, 6.795466], [5.763551, 0.139182, 6.593532], [7.55113, 1.703195, 5.24583], [3.82445, 7.762716, 15.570043], [3.823639, 5.220071, 16.224743], [1.900724, 6.932997, 17.129649], [1.90168, 4.37837, 18.032288], [3.821852, 6.0722, 18.814508], [7.66618, 3.491553, 19.703419], [7.697678, 5.991123, 0.913582], [1.930478, 7.686333, 1.688259], [1.930259, 5.125496, 2.587516], [7.699594, 6.85137, 3.505017], [7.697156, 4.291215, 4.173463], [1.908516, 6.045056, 14.375343], [3.842958, 7.807578, 13.172995], [7.671577, 5.260275, 12.472052], [1.915608, 6.966816, 11.647698], [1.916617, 4.417304, 10.684348], [7.687568, 6.138044, 9.895281], [1.917321, 7.860215, 9.079952], [1.918441, 5.312699, 8.148666], [3.861934, 6.980529, 7.298181], [7.606169, 4.517032, 6.581202], [1.925449, 6.063343, 5.361383]]}}, {"cell": "clean Σ9(221) tilt boundary", "k_mesh": [4, 4, 2], "energy_eV": -1147066.0286513057, "stress_GPa": [[1.8334, -0.0, -0.0], [-0.0, 0.2645, -0.0], [-0.0, -0.0, -0.5815]], "total_site_moment_bohr_magnetons": 0.0, "start_made_by": "relaxation in the learned potential PET-OMat", "start_angstrom": {"symbols": ["Ir", "Ir", "Ir", "Ir", "Ir", "Ir", "Ir", "Ir", "Ir", "Ir", "Ir", "Ir", "Ir", "Ir", "Ir", "Ir", "Ir", "Ir", "Ir", "Ir", "Ir", "Ir", "Ir", "Ir", "Ir", "Ir", "Ir", "Ir", "Ir", "Ir", "Ir", "Ir", "Ir", "Ir", "Ir", "Ir", "Ir", "Ir", "Ir", "Ir", "Ir", "Ir", "Ir", "Ir", "Ir", "Ir", "Ir", "Ir", "Ir", "Ir", "Ir", "Ir", "Ir", "Ir", "Ir", "Ir", "Ir", "Ir", "Ir", "Ir", "Ir", "Ir", "Ir", "Ir", "Ir", "Ir", "Ir", "Ir", "Ir", "Ir", "Ir", "Ir", "Ir", "Ir", "Ir", "Ir", "Ir", "Ir", "Ir", "Ir", "Ir", "Ir", "Ir", "Ir", "Ir", "Ir", "Ir", "Ir", "Ir", "Ir", "Ir", "Ir", "Ir", "Ir", "Ir", "Ir"], "cell": [[8.154992, 0.0, -0.0], [-0.0, 8.154992, -0.0], [0.0, 0.0, 21.099792]], "positions": [[0.678684, 7.547526, 16.382604], [2.037849, 1.568102, 17.001145], [0.678684, 3.905621, 17.550378], [2.037849, 6.122814, 18.220064], [0.678684, 0.233562, 18.90288], [2.037849, 2.520916, 19.515899], [0.678684, 4.768518, 20.141892], [2.037849, 7.015633, 20.797578], [0.678684, 1.164961, 0.329285], [2.037849, 3.412075, 0.98497], [0.678684, 5.659678, 1.610963], [2.037849, 7.947032, 2.223982], [0.678684, 2.05778, 2.906798], [2.037849, 4.274973, 3.576485], [0.678684, 6.612492, 4.125717], [2.037849, 0.633068, 4.744258], [2.037849, 3.47003, 15.294155], [0.678684, 5.645598, 14.675613], [2.037849, 7.983117, 14.126381], [0.678684, 2.045318, 13.456694], [2.037849, 4.311058, 12.773879], [0.678684, 6.598411, 12.160859], [2.037849, 0.691023, 11.534866], [0.678684, 2.938137, 10.879181], [2.037849, 5.242457, 10.247682], [0.678684, 7.489571, 9.591996], [2.037849, 1.582182, 8.966003], [0.678684, 3.869536, 8.352984], [2.037849, 6.135276, 7.670168], [0.678684, 0.197477, 7.000481], [2.037849, 2.534996, 6.451249], [0.678684, 4.710563, 5.832708], [3.397014, 7.547526, 16.382604], [4.75618, 1.568102, 17.001145], [3.397014, 3.905621, 17.550378], [4.75618, 6.122814, 18.220064], [3.397014, 0.233562, 18.90288], [4.75618, 2.520916, 19.515899], [3.397014, 4.768518, 20.141892], [4.75618, 7.015633, 20.797578], [3.397014, 1.164961, 0.329285], [4.75618, 3.412075, 0.98497], [3.397014, 5.659678, 1.610963], [4.75618, 7.947032, 2.223982], [3.397014, 2.05778, 2.906798], [4.75618, 4.274973, 3.576485], [3.397014, 6.612492, 4.125717], [4.75618, 0.633068, 4.744258], [4.75618, 3.47003, 15.294155], [3.397014, 5.645598, 14.675613], [4.75618, 7.983117, 14.126381], [3.397014, 2.045318, 13.456694], [4.75618, 4.311058, 12.773879], [3.397014, 6.598411, 12.160859], [4.75618, 0.691023, 11.534866], [3.397014, 2.938137, 10.879181], [4.75618, 5.242457, 10.247682], [3.397014, 7.489571, 9.591996], [4.75618, 1.582182, 8.966003], [3.397014, 3.869536, 8.352984], [4.75618, 6.135276, 7.670168], [3.397014, 0.197477, 7.000481], [4.75618, 2.534996, 6.451249], [3.397014, 4.710563, 5.832708], [6.115345, 7.547526, 16.382604], [7.47451, 1.568102, 17.001145], [6.115345, 3.905621, 17.550378], [7.47451, 6.122814, 18.220064], [6.115345, 0.233562, 18.90288], [7.47451, 2.520916, 19.515899], [6.115345, 4.768518, 20.141892], [7.47451, 7.015633, 20.797578], [6.115345, 1.164961, 0.329285], [7.47451, 3.412075, 0.98497], [6.115345, 5.659678, 1.610963], [7.47451, 7.947032, 2.223982], [6.115345, 2.05778, 2.906798], [7.47451, 4.274973, 3.576485], [6.115345, 6.612492, 4.125717], [7.47451, 0.633068, 4.744258], [7.47451, 3.47003, 15.294155], [6.115345, 5.645598, 14.675613], [7.47451, 7.983117, 14.126381], [6.115345, 2.045318, 13.456694], [7.47451, 4.311058, 12.773879], [6.115345, 6.598411, 12.160859], [7.47451, 0.691023, 11.534866], [6.115345, 2.938137, 10.879181], [7.47451, 5.242457, 10.247682], [6.115345, 7.489571, 9.591996], [7.47451, 1.582182, 8.966003], [6.115345, 3.869536, 8.352984], [7.47451, 6.135276, 7.670168], [6.115345, 0.197477, 7.000481], [7.47451, 2.534996, 6.451249], [6.115345, 4.710563, 5.832708]]}, "relaxed_by_dft_angstrom": {"symbols": ["Ir", "Ir", "Ir", "Ir", "Ir", "Ir", "Ir", "Ir", "Ir", "Ir", "Ir", "Ir", "Ir", "Ir", "Ir", "Ir", "Ir", "Ir", "Ir", "Ir", "Ir", "Ir", "Ir", "Ir", "Ir", "Ir", "Ir", "Ir", "Ir", "Ir", "Ir", "Ir", "Ir", "Ir", "Ir", "Ir", "Ir", "Ir", "Ir", "Ir", "Ir", "Ir", "Ir", "Ir", "Ir", "Ir", "Ir", "Ir", "Ir", "Ir", "Ir", "Ir", "Ir", "Ir", "Ir", "Ir", "Ir", "Ir", "Ir", "Ir", "Ir", "Ir", "Ir", "Ir", "Ir", "Ir", "Ir", "Ir", "Ir", "Ir", "Ir", "Ir", "Ir", "Ir", "Ir", "Ir", "Ir", "Ir", "Ir", "Ir", "Ir", "Ir", "Ir", "Ir", "Ir", "Ir", "Ir", "Ir", "Ir", "Ir", "Ir", "Ir", "Ir", "Ir", "Ir", "Ir"], "cell": [[8.154992, 0.0, 0.0], [0.0, 8.154992, 0.0], [0.0, 0.0, 21.099792]], "positions": [[0.678684, 7.545888, 16.38492], [2.037849, 1.570684, 17.001406], [0.678684, 3.912919, 17.555837], [2.037849, 6.133328, 18.237597], [0.678684, 0.245421, 18.905398], [2.037849, 2.519576, 19.513213], [0.678684, 4.77002, 20.144828], [2.037849, 7.016906, 20.796733], [0.678684, 1.163688, 0.330129], [2.037849, 3.410573, 0.982035], [0.678684, 5.661018, 1.613649], [2.037849, 7.935173, 2.221464], [0.678684, 2.047265, 2.889265], [2.037849, 4.267675, 3.571025], [0.678684, 6.609909, 4.125457], [2.037849, 0.634706, 4.741943], [2.037849, 3.468392, 15.291839], [0.678684, 5.64818, 14.675353], [2.037849, 7.990415, 14.120921], [0.678684, 2.055832, 13.439161], [2.037849, 4.322917, 12.77136], [0.678684, 6.597072, 12.163545], [2.037849, 0.692524, 11.531931], [0.678684, 2.93941, 10.880025], [2.037849, 5.241184, 10.246837], [0.678684, 7.488069, 9.594932], [2.037849, 1.583522, 8.963317], [0.678684, 3.857677, 8.355502], [2.037849, 6.124761, 7.687701], [0.678684, 0.190179, 7.005941], [2.037849, 2.532413, 6.45151], [0.678684, 4.712202, 5.835024], [3.397014, 7.545888, 16.38492], [4.75618, 1.570684, 17.001406], [3.397014, 3.912919, 17.555837], [4.75618, 6.133328, 18.237597], [3.397014, 0.245421, 18.905398], [4.75618, 2.519576, 19.513213], [3.397014, 4.77002, 20.144828], [4.75618, 7.016906, 20.796733], [3.397014, 1.163688, 0.330129], [4.75618, 3.410573, 0.982035], [3.397014, 5.661018, 1.613649], [4.75618, 7.935173, 2.221464], [3.397014, 2.047265, 2.889265], [4.75618, 4.267675, 3.571025], [3.397014, 6.609909, 4.125457], [4.75618, 0.634706, 4.741943], [4.75618, 3.468392, 15.291839], [3.397014, 5.64818, 14.675353], [4.75618, 7.990415, 14.120921], [3.397014, 2.055832, 13.439161], [4.75618, 4.322917, 12.77136], [3.397014, 6.597072, 12.163545], [4.75618, 0.692524, 11.531931], [3.397014, 2.93941, 10.880025], [4.75618, 5.241184, 10.246837], [3.397014, 7.488069, 9.594932], [4.75618, 1.583522, 8.963317], [3.397014, 3.857677, 8.355502], [4.75618, 6.124761, 7.687701], [3.397014, 0.190179, 7.005941], [4.75618, 2.532413, 6.45151], [3.397014, 4.712202, 5.835024], [6.115345, 7.545888, 16.38492], [7.47451, 1.570684, 17.001406], [6.115345, 3.912919, 17.555837], [7.47451, 6.133328, 18.237597], [6.115345, 0.245421, 18.905398], [7.47451, 2.519576, 19.513213], [6.115345, 4.77002, 20.144828], [7.47451, 7.016906, 20.796733], [6.115345, 1.163688, 0.330129], [7.47451, 3.410573, 0.982035], [6.115345, 5.661018, 1.613649], [7.47451, 7.935173, 2.221464], [6.115345, 2.047265, 2.889265], [7.47451, 4.267675, 3.571025], [6.115345, 6.609909, 4.125457], [7.47451, 0.634706, 4.741943], [7.47451, 3.468392, 15.291839], [6.115345, 5.64818, 14.675353], [7.47451, 7.990415, 14.120921], [6.115345, 2.055832, 13.439161], [7.47451, 4.322917, 12.77136], [6.115345, 6.597072, 12.163545], [7.47451, 0.692524, 11.531931], [6.115345, 2.93941, 10.880025], [7.47451, 5.241184, 10.246837], [6.115345, 7.488069, 9.594932], [7.47451, 1.583522, 8.963317], [6.115345, 3.857677, 8.355502], [7.47451, 6.124761, 7.687701], [6.115345, 0.190179, 7.005941], [7.47451, 2.532413, 6.45151], [6.115345, 4.712202, 5.835024]]}}, {"cell": "Σ9(221) tilt boundary with one Pb", "site": "in place of one Ir, 0.3 Å from site 2, with like sites only 2.72 Å apart, 11 neighbours at 2.58–3.07 Å and the next at 3.57", "energy_from_the_grain_eV": -1.023, "k_mesh": [4, 4, 2], "energy_eV": -1147036.759795664, "stress_GPa": [[0.3903, -0.0, -0.0], [-0.0, -1.8236, -0.4519], [-0.0, -0.4519, -2.7057]], "total_site_moment_bohr_magnetons": 0.0, "start_made_by": "relaxation in the learned potential PET-OMat", "start_angstrom": {"symbols": ["Ir", "Ir", "Ir", "Ir", "Ir", "Ir", "Ir", "Ir", "Ir", "Ir", "Ir", "Ir", "Ir", "Ir", "Ir", "Ir", "Ir", "Ir", "Ir", "Ir", "Ir", "Ir", "Ir", "Ir", "Ir", "Ir", "Ir", "Ir", "Ir", "Ir", "Ir", "Ir", "Ir", "Ir", "Ir", "Ir", "Ir", "Ir", "Ir", "Ir", "Ir", "Ir", "Ir", "Ir", "Ir", "Ir", "Ir", "Ir", "Ir", "Ir", "Ir", "Ir", "Ir", "Ir", "Ir", "Ir", "Ir", "Ir", "Ir", "Ir", "Ir", "Ir", "Ir", "Ir", "Ir", "Ir", "Ir", "Ir", "Ir", "Ir", "Ir", "Ir", "Ir", "Ir", "Ir", "Ir", "Ir", "Ir", "Ir", "Ir", "Ir", "Pb", "Ir", "Ir", "Ir", "Ir", "Ir", "Ir", "Ir", "Ir", "Ir", "Ir", "Ir", "Ir", "Ir", "Ir"], "cell": [[8.154992, 0.0, 0.0], [0.0, 8.154992, 0.0], [0.0, 0.0, 21.099792]], "positions": [[0.676961, 7.596574, 16.38091], [2.038793, 1.606361, 17.05049], [0.682332, 3.969524, 17.536706], [2.038793, 6.17413, 18.245492], [0.685513, 0.266309, 18.938522], [2.038793, 2.561436, 19.534597], [0.675197, 4.811795, 20.151136], [2.038793, 7.041547, 20.820139], [0.683807, 1.194871, 0.350858], [2.038793, 3.447479, 0.989555], [0.679627, 5.688911, 1.63125], [2.038793, 7.95727, 2.236663], [0.680975, 2.075085, 2.89929], [2.038793, 4.292471, 3.571547], [0.679338, 6.62915, 4.146743], [2.038793, 0.655181, 4.739357], [2.038793, 3.423609, 15.273458], [0.726027, 5.631843, 14.666547], [2.038793, 7.948268, 14.096634], [0.687271, 2.027803, 13.392493], [2.038793, 4.271574, 12.748922], [0.670332, 6.568917, 12.158481], [2.038793, 0.651466, 11.499927], [0.680115, 2.912264, 10.847725], [2.038793, 5.220206, 10.237001], [0.677409, 7.46478, 9.574623], [2.038793, 1.5721, 8.962769], [0.678647, 3.845398, 8.340913], [2.038793, 6.108967, 7.680496], [0.682556, 0.167651, 6.988073], [2.038793, 2.521927, 6.454956], [0.681317, 4.698471, 5.82832], [3.400625, 7.596574, 16.38091], [4.729007, 1.62181, 17.109994], [3.395254, 3.969524, 17.536706], [4.757944, 6.179635, 18.245071], [3.392073, 0.266309, 18.938522], [4.749923, 2.559935, 19.55755], [3.402389, 4.811795, 20.151136], [4.757057, 7.044991, 20.821554], [3.393779, 1.194871, 0.350858], [4.755231, 3.445636, 1.001291], [3.39796, 5.688911, 1.63125], [4.756943, 7.960067, 2.234348], [3.396612, 2.075085, 2.89929], [4.756954, 4.292533, 3.576841], [3.398248, 6.62915, 4.146743], [4.758183, 0.654814, 4.740216], [4.687461, 3.295714, 15.270665], [3.351559, 5.631843, 14.666547], [4.725458, 7.997229, 14.088861], [3.390315, 2.027803, 13.392493], [4.747136, 4.298355, 12.724804], [3.407255, 6.568917, 12.158481], [4.756684, 0.662392, 11.505008], [3.397472, 2.912264, 10.847725], [4.759712, 5.227229, 10.232607], [3.400177, 7.46478, 9.574623], [4.757624, 1.565562, 8.942197], [3.39894, 3.845398, 8.340913], [4.755395, 6.105177, 7.677196], [3.395031, 0.167651, 6.988073], [4.757435, 2.527388, 6.448905], [3.396269, 4.698471, 5.82832], [6.116289, 7.749155, 16.395216], [7.503571, 1.62181, 17.109994], [6.116289, 3.906898, 17.605464], [7.474634, 6.179635, 18.245071], [6.116289, 0.279891, 18.957214], [7.482656, 2.559935, 19.55755], [6.116289, 4.810406, 20.159145], [7.475521, 7.044991, 20.821554], [6.116289, 1.198056, 0.357361], [7.477347, 3.445636, 1.001291], [6.116289, 5.688911, 1.630451], [7.475635, 7.960067, 2.234348], [6.116289, 2.075617, 2.902845], [7.475625, 4.292533, 3.576841], [6.116289, 6.628804, 4.147597], [7.474396, 0.654814, 4.740216], [7.545117, 3.295714, 15.270665], [6.116289, 5.55471, 15.053416], [7.50712, 7.997229, 14.088861], [6.116289, 2.041591, 13.417575], [7.485442, 4.298355, 12.724804], [6.116289, 6.574368, 12.150352], [7.475894, 0.662392, 11.505008], [6.116289, 2.916181, 10.875618], [7.472867, 5.227229, 10.232607], [6.116289, 7.476132, 9.56355], [7.474954, 1.565562, 8.942197], [6.116289, 3.841784, 8.348744], [7.477183, 6.105177, 7.677196], [6.116289, 0.170675, 7.001205], [7.475143, 2.527388, 6.448905], [6.116289, 4.699742, 5.831023]]}, "relaxed_by_dft_angstrom": {"symbols": ["Ir", "Ir", "Ir", "Ir", "Ir", "Ir", "Ir", "Ir", "Ir", "Ir", "Ir", "Ir", "Ir", "Ir", "Ir", "Ir", "Ir", "Ir", "Ir", "Ir", "Ir", "Ir", "Ir", "Ir", "Ir", "Ir", "Ir", "Ir", "Ir", "Ir", "Ir", "Ir", "Ir", "Ir", "Ir", "Ir", "Ir", "Ir", "Ir", "Ir", "Ir", "Ir", "Ir", "Ir", "Ir", "Ir", "Ir", "Ir", "Ir", "Ir", "Ir", "Ir", "Ir", "Ir", "Ir", "Ir", "Ir", "Ir", "Ir", "Ir", "Ir", "Ir", "Ir", "Ir", "Ir", "Ir", "Ir", "Ir", "Ir", "Ir", "Ir", "Ir", "Ir", "Ir", "Ir", "Ir", "Ir", "Ir", "Ir", "Ir", "Ir", "Pb", "Ir", "Ir", "Ir", "Ir", "Ir", "Ir", "Ir", "Ir", "Ir", "Ir", "Ir", "Ir", "Ir", "Ir"], "cell": [[8.154992, 0.0, 0.0], [0.0, 8.154992, 0.0], [0.0, 0.0, 21.099792]], "positions": [[0.680419, 7.592412, 16.387547], [2.038793, 1.598801, 17.044104], [0.683802, 3.962108, 17.548048], [2.038793, 6.169077, 18.246461], [0.684565, 0.267352, 18.939652], [2.038793, 2.559082, 19.533649], [0.67644, 4.808233, 20.156872], [2.038793, 7.03891, 20.81812], [0.683503, 1.19284, 0.350796], [2.038793, 3.442393, 0.993526], [0.680145, 5.687622, 1.632273], [2.038793, 7.959759, 2.235798], [0.6796, 2.076322, 2.902214], [2.038793, 4.294334, 3.571583], [0.680047, 6.629345, 4.144855], [2.038793, 0.654403, 4.73905], [2.038793, 3.432308, 15.276679], [0.737618, 5.642572, 14.65283], [2.038793, 7.954699, 14.106005], [0.678416, 2.031311, 13.396668], [2.038793, 4.266016, 12.74693], [0.668965, 6.571077, 12.153317], [2.038793, 0.654253, 11.508933], [0.682473, 2.913522, 10.848499], [2.038793, 5.225502, 10.234561], [0.675906, 7.46834, 9.576989], [2.038793, 1.570528, 8.960004], [0.679878, 3.847663, 8.34213], [2.038793, 6.111284, 7.681421], [0.684332, 0.168322, 6.985113], [2.038793, 2.524141, 6.450952], [0.680541, 4.700659, 5.82824], [3.397167, 7.592412, 16.387547], [4.730859, 1.615469, 17.091663], [3.393784, 3.962108, 17.548048], [4.756559, 6.17143, 18.244865], [3.393021, 0.267352, 18.939652], [4.749976, 2.556631, 19.555809], [3.401146, 4.808233, 20.156872], [4.75809, 7.044716, 20.820501], [3.394083, 1.19284, 0.350796], [4.756273, 3.442688, 1.000688], [3.397441, 5.687622, 1.632273], [4.75698, 7.962218, 2.2364], [3.397987, 2.076322, 2.902214], [4.758012, 4.295653, 3.574381], [3.397539, 6.629345, 4.144855], [4.756735, 0.653276, 4.743431], [4.684263, 3.309689, 15.280135], [3.339968, 5.642572, 14.65283], [4.729813, 7.995259, 14.096891], [3.399171, 2.031311, 13.396668], [4.750745, 4.293419, 12.725936], [3.408621, 6.571077, 12.153317], [4.754777, 0.668957, 11.507225], [3.395114, 2.913522, 10.848499], [4.762229, 5.228956, 10.232511], [3.401681, 7.46834, 9.576989], [4.757447, 1.566573, 8.94161], [3.397708, 3.847663, 8.34213], [4.753603, 6.110104, 7.672094], [3.393254, 0.168322, 6.985113], [4.758092, 2.529547, 6.450552], [3.397045, 4.700659, 5.82824], [6.116289, 7.705463, 16.417963], [7.501719, 1.615469, 17.091663], [6.116289, 3.906473, 17.596199], [7.476019, 6.17143, 18.244865], [6.116289, 0.278676, 18.95517], [7.482602, 2.556631, 19.555809], [6.116289, 4.805254, 20.155294], [7.474488, 7.044716, 20.820501], [6.116289, 1.195838, 0.355778], [7.476305, 3.442688, 1.000688], [6.116289, 5.687041, 1.629312], [7.475598, 7.962218, 2.2364], [6.116289, 2.0762, 2.907874], [7.474566, 4.295653, 3.574381], [6.116289, 6.628243, 4.145497], [7.475843, 0.653276, 4.743431], [7.548315, 3.309689, 15.280135], [6.116289, 5.548862, 15.007458], [7.502765, 7.995259, 14.096891], [6.116289, 2.038068, 13.43194], [7.481833, 4.293419, 12.725936], [6.116289, 6.587141, 12.144116], [7.477801, 0.668957, 11.507225], [6.116289, 2.91662, 10.871008], [7.470349, 5.228956, 10.232511], [6.116289, 7.483494, 9.562436], [7.475131, 1.566573, 8.94161], [6.116289, 3.84672, 8.35237], [7.478975, 6.110104, 7.672094], [6.116289, 0.173651, 7.003233], [7.474486, 2.529547, 6.450552], [6.116289, 4.700731, 5.833284]]}}, {"cell": "Σ9(221) tilt boundary with one Pb", "site": "in place of one Ir, 0.3 Å from site 4, with like sites only 2.72 Å apart, 11 neighbours at 2.70–3.01 Å and the next at 3.62", "energy_from_the_grain_eV": -0.73, "k_mesh": [4, 4, 2], "energy_eV": -1147036.4713618746, "stress_GPa": [[-0.1737, -0.0, -0.0], [-0.0, -2.1336, 0.0061], [-0.0, 0.0061, -2.5655]], "total_site_moment_bohr_magnetons": 0.0, "start_made_by": "relaxation in the learned potential PET-OMat", "start_angstrom": {"symbols": ["Ir", "Ir", "Ir", "Ir", "Ir", "Ir", "Ir", "Ir", "Ir", "Ir", "Ir", "Ir", "Ir", "Ir", "Ir", "Ir", "Ir", "Ir", "Ir", "Ir", "Ir", "Ir", "Ir", "Ir", "Ir", "Ir", "Ir", "Ir", "Pb", "Ir", "Ir", "Ir", "Ir", "Ir", "Ir", "Ir", "Ir", "Ir", "Ir", "Ir", "Ir", "Ir", "Ir", "Ir", "Ir", "Ir", "Ir", "Ir", "Ir", "Ir", "Ir", "Ir", "Ir", "Ir", "Ir", "Ir", "Ir", "Ir", "Ir", "Ir", "Ir", "Ir", "Ir", "Ir", "Ir", "Ir", "Ir", "Ir", "Ir", "Ir", "Ir", "Ir", "Ir", "Ir", "Ir", "Ir", "Ir", "Ir", "Ir", "Ir", "Ir", "Ir", "Ir", "Ir", "Ir", "Ir", "Ir", "Ir", "Ir", "Ir", "Ir", "Ir", "Ir", "Ir", "Ir", "Ir"], "cell": [[8.154992, 0.0, 0.0], [0.0, 8.154992, 0.0], [0.0, 0.0, 21.099792]], "positions": [[0.680435, 7.556126, 16.396748], [2.038793, 1.579213, 17.000069], [0.680385, 3.923787, 17.55843], [2.038793, 6.14533, 18.242137], [0.680085, 0.261429, 18.904785], [2.038793, 2.53076, 19.508887], [0.679463, 4.780496, 20.141078], [2.038793, 7.034912, 20.789624], [0.679995, 1.174752, 0.328307], [2.038793, 3.419861, 0.971982], [0.682025, 5.680977, 1.589596], [2.038793, 7.946165, 2.223465], [0.679246, 2.054477, 2.884887], [2.038793, 4.288035, 3.517592], [0.678735, 6.612256, 4.109796], [2.038793, 0.647747, 4.75074], [2.038793, 3.475567, 15.300218], [0.678833, 5.65387, 14.703435], [2.038793, 7.990948, 14.1376], [0.680462, 2.055656, 13.466481], [2.038793, 4.320075, 12.807286], [0.679877, 6.595793, 12.186465], [2.038793, 0.692495, 11.554211], [0.678862, 2.943876, 10.911759], [2.038793, 5.233892, 10.285527], [0.66302, 7.49099, 9.649771], [2.038793, 1.572858, 8.998951], [0.662247, 3.823311, 8.388905], [2.038793, 6.182672, 7.397681], [0.62594, 0.299792, 7.049528], [2.038793, 2.521498, 6.503824], [0.636503, 4.569301, 5.732365], [3.397151, 7.556126, 16.396748], [4.75756, 1.577706, 16.999179], [3.397202, 3.923787, 17.55843], [4.756713, 6.144526, 18.241122], [3.397501, 0.261429, 18.904785], [4.75725, 2.531013, 19.509134], [3.398123, 4.780496, 20.141078], [4.758015, 7.0341, 20.786703], [3.397591, 1.174752, 0.328307], [4.756708, 3.417814, 0.972349], [3.395561, 5.680977, 1.589596], [4.757091, 7.945616, 2.216592], [3.39834, 2.054477, 2.884887], [4.773726, 4.299291, 3.508925], [3.398851, 6.612256, 4.109796], [4.759574, 0.645525, 4.737425], [4.761185, 3.475885, 15.304737], [3.398753, 5.65387, 14.703435], [4.755907, 7.993051, 14.14447], [3.397124, 2.055656, 13.466481], [4.754631, 4.33032, 12.799152], [3.397709, 6.595793, 12.186465], [4.760375, 0.692806, 11.565763], [3.398724, 2.943876, 10.911759], [4.745734, 5.239523, 10.267903], [3.414566, 7.49099, 9.649771], [4.768301, 1.580953, 9.013563], [3.415339, 3.823311, 8.388905], [4.816577, 6.0962, 7.718887], [3.451647, 0.299792, 7.049528], [4.79129, 2.506303, 6.497152], [3.441083, 4.569301, 5.732365], [6.116289, 7.554176, 16.395798], [7.475018, 1.577706, 16.999179], [6.116289, 3.924101, 17.560437], [7.475865, 6.144526, 18.241122], [6.116289, 0.260412, 18.904381], [7.475328, 2.531013, 19.509134], [6.116289, 4.78116, 20.141693], [7.474564, 7.0341, 20.786703], [6.116289, 1.173413, 0.327131], [7.47587, 3.417814, 0.972349], [6.116289, 5.683212, 1.596704], [7.475487, 7.945616, 2.216592], [6.116289, 2.058005, 2.882636], [7.458852, 4.299291, 3.508925], [6.116289, 6.616161, 4.129607], [7.473005, 0.645525, 4.737425], [7.471394, 3.475885, 15.304737], [6.116289, 5.653514, 14.694292], [7.476671, 7.993051, 14.14447], [6.116289, 2.050906, 13.442319], [7.477947, 4.33032, 12.799152], [6.116289, 6.597549, 12.185978], [7.472204, 0.692806, 11.565763], [6.116289, 2.953469, 10.920575], [7.486845, 5.239523, 10.267903], [6.116289, 7.498061, 9.606692], [7.464278, 1.580953, 9.013563], [6.116289, 3.85393, 8.392729], [7.416002, 6.0962, 7.718887], [6.116289, 0.149073, 6.991627], [7.441288, 2.506303, 6.497152], [6.116289, 4.67835, 5.824993]]}, "relaxed_by_dft_angstrom": {"symbols": ["Ir", "Ir", "Ir", "Ir", "Ir", "Ir", "Ir", "Ir", "Ir", "Ir", "Ir", "Ir", "Ir", "Ir", "Ir", "Ir", "Ir", "Ir", "Ir", "Ir", "Ir", "Ir", "Ir", "Ir", "Ir", "Ir", "Ir", "Ir", "Pb", "Ir", "Ir", "Ir", "Ir", "Ir", "Ir", "Ir", "Ir", "Ir", "Ir", "Ir", "Ir", "Ir", "Ir", "Ir", "Ir", "Ir", "Ir", "Ir", "Ir", "Ir", "Ir", "Ir", "Ir", "Ir", "Ir", "Ir", "Ir", "Ir", "Ir", "Ir", "Ir", "Ir", "Ir", "Ir", "Ir", "Ir", "Ir", "Ir", "Ir", "Ir", "Ir", "Ir", "Ir", "Ir", "Ir", "Ir", "Ir", "Ir", "Ir", "Ir", "Ir", "Ir", "Ir", "Ir", "Ir", "Ir", "Ir", "Ir", "Ir", "Ir", "Ir", "Ir", "Ir", "Ir", "Ir", "Ir"], "cell": [[8.154992, 0.0, 0.0], [0.0, 8.154992, 0.0], [0.0, 0.0, 21.099792]], "positions": [[0.680321, 7.559806, 16.39567], [2.038793, 1.581121, 17.006246], [0.678441, 3.926833, 17.553687], [2.038793, 6.14237, 18.238166], [0.681466, 0.257704, 18.905277], [2.038793, 2.532588, 19.511357], [0.678663, 4.778491, 20.142159], [2.038793, 7.031054, 20.789799], [0.679873, 1.173891, 0.325965], [2.038793, 3.414716, 0.97643], [0.682598, 5.677361, 1.589194], [2.038793, 7.951063, 2.220559], [0.678572, 2.049463, 2.893404], [2.038793, 4.286097, 3.531299], [0.677306, 6.607109, 4.102338], [2.038793, 0.641847, 4.746846], [2.038793, 3.469669, 15.300078], [0.678415, 5.649522, 14.706065], [2.038793, 7.978882, 14.129274], [0.680436, 2.053041, 13.468587], [2.038793, 4.315734, 12.816846], [0.681854, 6.596604, 12.182944], [2.038793, 0.695729, 11.555367], [0.681431, 2.946185, 10.908045], [2.038793, 5.234843, 10.286132], [0.664659, 7.489923, 9.644574], [2.038793, 1.572056, 8.999971], [0.663935, 3.822028, 8.384369], [2.038793, 6.185577, 7.427667], [0.635054, 0.301454, 7.046585], [2.038793, 2.524378, 6.48982], [0.637856, 4.595154, 5.748876], [3.397265, 7.559806, 16.39567], [4.756708, 1.57764, 17.003126], [3.399145, 3.926833, 17.553687], [4.755247, 6.142178, 18.239268], [3.396121, 0.257704, 18.905277], [4.756877, 2.531831, 19.508985], [3.398924, 4.778491, 20.142159], [4.758432, 7.030826, 20.787319], [3.397713, 1.173891, 0.325965], [4.75554, 3.41391, 0.977372], [3.394989, 5.677361, 1.589194], [4.758246, 7.947455, 2.212625], [3.399014, 2.049463, 2.893404], [4.762712, 4.296652, 3.516882], [3.40028, 6.607109, 4.102338], [4.759709, 0.632858, 4.74068], [4.764827, 3.471174, 15.302404], [3.399171, 5.649522, 14.706065], [4.754649, 7.989552, 14.143361], [3.39715, 2.053041, 13.468587], [4.754174, 4.32986, 12.797725], [3.395732, 6.596604, 12.182944], [4.762216, 0.694883, 11.567014], [3.396155, 2.946185, 10.908045], [4.745829, 5.241137, 10.260522], [3.412927, 7.489923, 9.644574], [4.769358, 1.585465, 9.017396], [3.413652, 3.822028, 8.384369], [4.820992, 6.105702, 7.706423], [3.442532, 0.301454, 7.046585], [4.790073, 2.50757, 6.494162], [3.43973, 4.595154, 5.748876], [6.116289, 7.554025, 16.396934], [7.47587, 1.57764, 17.003126], [6.116289, 3.925012, 17.557444], [7.477332, 6.142178, 18.239268], [6.116289, 0.256996, 18.906188], [7.475701, 2.531831, 19.508985], [6.116289, 4.780067, 20.142368], [7.474146, 7.030826, 20.787319], [6.116289, 1.176669, 0.324074], [7.477038, 3.41391, 0.977372], [6.116289, 5.673945, 1.599373], [7.474332, 7.947455, 2.212625], [6.116289, 2.055802, 2.889842], [7.469867, 4.296652, 3.516882], [6.116289, 6.616892, 4.117664], [7.472869, 0.632858, 4.74068], [7.467751, 3.471174, 15.302404], [6.116289, 5.653848, 14.691959], [7.477929, 7.989552, 14.143361], [6.116289, 2.049566, 13.444257], [7.478404, 4.32986, 12.797725], [6.116289, 6.595174, 12.183596], [7.470362, 0.694883, 11.567014], [6.116289, 2.96085, 10.917879], [7.486749, 5.241137, 10.260522], [6.116289, 7.504005, 9.60661], [7.46322, 1.585465, 9.017396], [6.116289, 3.861778, 8.382281], [7.411586, 6.105702, 7.706423], [6.116289, 0.169416, 7.006119], [7.442506, 2.50757, 6.494162], [6.116289, 4.684267, 5.819713]]}}, {"cell": "Σ9(221) tilt boundary with one Pb", "site": "in place of one Ir, 0.3 Å from site 3, with like sites only 2.72 Å apart, 12 neighbours at 2.70–3.16 Å and the next at 3.55", "energy_from_the_grain_eV": -0.716, "k_mesh": [4, 4, 2], "energy_eV": -1147036.4432686404, "stress_GPa": [[0.0079, -0.0, -0.0], [-0.0, -1.3226, 0.6426], [-0.0, 0.6426, -2.9481]], "total_site_moment_bohr_magnetons": 0.0, "start_made_by": "relaxation in the learned potential PET-OMat", "start_angstrom": {"symbols": ["Ir", "Ir", "Ir", "Ir", "Ir", "Ir", "Ir", "Ir", "Ir", "Ir", "Ir", "Ir", "Ir", "Ir", "Ir", "Ir", "Ir", "Ir", "Pb", "Ir", "Ir", "Ir", "Ir", "Ir", "Ir", "Ir", "Ir", "Ir", "Ir", "Ir", "Ir", "Ir", "Ir", "Ir", "Ir", "Ir", "Ir", "Ir", "Ir", "Ir", "Ir", "Ir", "Ir", "Ir", "Ir", "Ir", "Ir", "Ir", "Ir", "Ir", "Ir", "Ir", "Ir", "Ir", "Ir", "Ir", "Ir", "Ir", "Ir", "Ir", "Ir", "Ir", "Ir", "Ir", "Ir", "Ir", "Ir", "Ir", "Ir", "Ir", "Ir", "Ir", "Ir", "Ir", "Ir", "Ir", "Ir", "Ir", "Ir", "Ir", "Ir", "Ir", "Ir", "Ir", "Ir", "Ir", "Ir", "Ir", "Ir", "Ir", "Ir", "Ir", "Ir", "Ir", "Ir", "Ir"], "cell": [[8.154992, 0.0, 0.0], [0.0, 8.154992, 0.0], [0.0, 0.0, 21.099792]], "positions": [[0.624041, 7.438752, 16.470265], [2.038793, 1.536529, 17.047859], [0.682422, 3.864019, 17.58182], [2.038793, 6.099061, 18.264345], [0.681905, 0.223932, 18.943358], [2.038793, 2.49018, 19.555067], [0.680504, 4.734838, 20.173559], [2.038793, 6.987302, 20.815833], [0.677027, 1.139091, 0.35525], [2.038793, 3.385679, 1.003119], [0.679259, 5.635868, 1.627894], [2.038793, 7.914001, 2.232428], [0.680281, 2.026772, 2.906481], [2.038793, 4.242954, 3.587595], [0.679168, 6.6012, 4.122903], [2.038793, 0.618904, 4.748686], [2.038793, 3.452707, 15.298861], [0.669732, 5.620237, 14.678198], [2.038793, 8.231903, 14.272994], [0.60927, 2.18414, 13.352889], [2.038793, 4.369345, 12.75539], [0.675172, 6.630437, 12.143999], [2.038793, 0.750028, 11.453643], [0.678146, 2.9907, 10.842413], [2.038793, 5.279087, 10.235543], [0.676886, 7.522758, 9.583927], [2.038793, 1.627249, 8.931701], [0.679628, 3.892403, 8.329311], [2.038793, 6.155061, 7.681936], [0.678687, 0.219711, 7.007007], [2.038793, 2.550972, 6.436462], [0.680455, 4.734926, 5.832263], [3.453545, 7.438752, 16.470265], [4.754913, 1.537496, 16.99298], [3.395164, 3.864019, 17.58182], [4.76626, 6.080506, 18.289561], [3.395681, 0.223932, 18.943358], [4.756159, 2.486317, 19.528298], [3.397082, 4.734838, 20.173559], [4.76001, 6.990625, 20.82276], [3.400559, 1.139091, 0.35525], [4.758148, 3.381709, 1.003131], [3.398327, 5.635868, 1.627894], [4.757726, 7.915694, 2.23442], [3.397305, 2.026772, 2.906481], [4.75744, 4.240955, 3.589], [3.398418, 6.6012, 4.122903], [4.758858, 0.618287, 4.750635], [4.759828, 3.48011, 15.307147], [3.407855, 5.620237, 14.678198], [4.814335, 8.020109, 14.130258], [3.468316, 2.18414, 13.352889], [4.771814, 4.392151, 12.741157], [3.402414, 6.630437, 12.143999], [4.74959, 0.731318, 11.518509], [3.39944, 2.9907, 10.842413], [4.763637, 5.273591, 10.216098], [3.4007, 7.522758, 9.583927], [4.758238, 1.618977, 8.947657], [3.397958, 3.892403, 8.329311], [4.755919, 6.155361, 7.671256], [3.398899, 0.219711, 7.007007], [4.758867, 2.554831, 6.430063], [3.397131, 4.734926, 5.832263], [6.116289, 7.503221, 16.417148], [7.477665, 1.537496, 16.99298], [6.116289, 3.870545, 17.587783], [7.466318, 6.080506, 18.289561], [6.116289, 0.219742, 18.925431], [7.476419, 2.486317, 19.528298], [6.116289, 4.738433, 20.169806], [7.472568, 6.990625, 20.82276], [6.116289, 1.138997, 0.34598], [7.47443, 3.381709, 1.003131], [6.116289, 5.631929, 1.632085], [7.474852, 7.915694, 2.23442], [6.116289, 2.027448, 2.900532], [7.475138, 4.240955, 3.589], [6.116289, 6.599035, 4.126071], [7.47372, 0.618287, 4.750635], [7.47275, 3.48011, 15.307147], [6.116289, 5.673554, 14.657766], [7.418243, 8.020109, 14.130258], [6.116289, 2.093352, 13.438914], [7.460764, 4.392151, 12.741157], [6.116289, 6.635723, 12.144997], [7.482988, 0.731318, 11.518509], [6.116289, 2.970343, 10.862388], [7.468941, 5.273591, 10.216098], [6.116289, 7.524449, 9.579136], [7.47434, 1.618977, 8.947657], [6.116289, 3.895095, 8.351672], [7.476659, 6.155361, 7.671256], [6.116289, 0.222357, 7.010505], [7.473711, 2.554831, 6.430063], [6.116289, 4.731697, 5.837538]]}, "relaxed_by_dft_angstrom": {"symbols": ["Ir", "Ir", "Ir", "Ir", "Ir", "Ir", "Ir", "Ir", "Ir", "Ir", "Ir", "Ir", "Ir", "Ir", "Ir", "Ir", "Ir", "Ir", "Pb", "Ir", "Ir", "Ir", "Ir", "Ir", "Ir", "Ir", "Ir", "Ir", "Ir", "Ir", "Ir", "Ir", "Ir", "Ir", "Ir", "Ir", "Ir", "Ir", "Ir", "Ir", "Ir", "Ir", "Ir", "Ir", "Ir", "Ir", "Ir", "Ir", "Ir", "Ir", "Ir", "Ir", "Ir", "Ir", "Ir", "Ir", "Ir", "Ir", "Ir", "Ir", "Ir", "Ir", "Ir", "Ir", "Ir", "Ir", "Ir", "Ir", "Ir", "Ir", "Ir", "Ir", "Ir", "Ir", "Ir", "Ir", "Ir", "Ir", "Ir", "Ir", "Ir", "Ir", "Ir", "Ir", "Ir", "Ir", "Ir", "Ir", "Ir", "Ir", "Ir", "Ir", "Ir", "Ir", "Ir", "Ir"], "cell": [[8.154992, 0.0, 0.0], [0.0, 8.154992, 0.0], [0.0, 0.0, 21.099792]], "positions": [[0.634188, 7.457489, 16.461423], [2.038793, 1.539458, 17.057151], [0.685125, 3.863078, 17.577948], [2.038793, 6.09406, 18.255183], [0.678404, 0.216207, 18.936216], [2.038793, 2.491196, 19.554816], [0.679427, 4.734005, 20.17029], [2.038793, 6.984554, 20.812689], [0.678821, 1.138242, 0.353673], [2.038793, 3.383623, 1.002908], [0.678975, 5.632599, 1.626786], [2.038793, 7.912088, 2.228917], [0.681554, 2.022447, 2.9104], [2.038793, 4.237416, 3.592777], [0.67915, 6.598233, 4.118866], [2.038793, 0.610332, 4.75104], [2.038793, 3.451853, 15.295606], [0.668143, 5.614732, 14.691856], [2.038793, 8.215333, 14.261188], [0.611465, 2.172632, 13.36514], [2.038793, 4.375546, 12.758812], [0.673354, 6.635006, 12.146363], [2.038793, 0.752851, 11.44948], [0.682228, 2.993736, 10.844654], [2.038793, 5.280915, 10.238087], [0.678002, 7.525197, 9.583212], [2.038793, 1.632862, 8.925828], [0.67838, 3.900269, 8.32972], [2.038793, 6.162013, 7.681846], [0.678362, 0.230678, 7.011783], [2.038793, 2.558268, 6.430824], [0.68061, 4.744528, 5.835019], [3.443398, 7.457489, 16.461423], [4.760143, 1.537943, 17.003461], [3.392461, 3.863078, 17.577948], [4.768754, 6.079111, 18.277126], [3.399182, 0.216207, 18.936216], [4.75666, 2.483989, 19.531296], [3.398159, 4.734005, 20.17029], [4.759332, 6.986445, 20.821743], [3.398765, 1.138242, 0.353673], [4.757493, 3.379644, 1.003461], [3.398611, 5.632599, 1.626786], [4.758538, 7.913507, 2.231639], [3.396032, 2.022447, 2.9104], [4.75737, 4.23599, 3.593165], [3.398436, 6.598233, 4.118866], [4.760361, 0.6103, 4.751651], [4.759277, 3.474636, 15.306485], [3.409443, 5.614732, 14.691856], [4.808407, 8.024198, 14.130636], [3.466121, 2.172632, 13.36514], [4.770062, 4.390041, 12.747222], [3.404232, 6.635006, 12.146363], [4.749899, 0.732055, 11.519849], [3.395358, 2.993736, 10.844654], [4.762915, 5.272521, 10.217545], [3.399584, 7.525197, 9.583212], [4.756968, 1.625603, 8.947073], [3.399206, 3.900269, 8.32972], [4.757214, 6.163445, 7.669279], [3.399224, 0.230678, 7.011783], [4.756006, 2.55969, 6.426404], [3.396976, 4.744528, 5.835019], [6.116289, 7.506358, 16.413125], [7.472436, 1.537943, 17.003461], [6.116289, 3.864422, 17.590631], [7.463824, 6.079111, 18.277126], [6.116289, 0.212939, 18.928701], [7.475918, 2.483989, 19.531296], [6.116289, 4.735723, 20.164104], [7.473246, 6.986445, 20.821743], [6.116289, 1.137653, 0.348496], [7.475085, 3.379644, 1.003461], [6.116289, 5.62631, 1.630692], [7.47404, 7.913507, 2.231639], [6.116289, 2.023384, 2.900738], [7.475208, 4.23599, 3.593165], [6.116289, 6.593541, 4.120488], [7.472217, 0.6103, 4.751651], [7.473301, 3.474636, 15.306485], [6.116289, 5.665923, 14.660489], [7.424171, 8.024198, 14.130636], [6.116289, 2.092315, 13.434877], [7.462516, 4.390041, 12.747222], [6.116289, 6.629826, 12.139286], [7.482679, 0.732055, 11.519849], [6.116289, 2.970767, 10.865039], [7.469663, 5.272521, 10.217545], [6.116289, 7.532301, 9.580069], [7.47561, 1.625603, 8.947073], [6.116289, 3.902318, 8.348698], [7.475364, 6.163445, 7.669279], [6.116289, 0.233327, 7.014003], [7.476572, 2.55969, 6.426404], [6.116289, 4.736661, 5.838794]]}}, {"cell": "clean Σ5(100) twist boundary", "k_mesh": [4, 4, 2], "energy_eV": -1194859.4701847893, "stress_GPa": [[1.1588, 0.0, -0.0], [0.0, 1.1588, -0.0], [-0.0, -0.0, -0.0754]], "total_site_moment_bohr_magnetons": 0.0, "start_made_by": "relaxation in the learned potential PET-OMat", "start_angstrom": {"symbols": ["Ir", "Ir", "Ir", "Ir", "Ir", "Ir", "Ir", "Ir", "Ir", "Ir", "Ir", "Ir", "Ir", "Ir", "Ir", "Ir", "Ir", "Ir", "Ir", "Ir", "Ir", "Ir", "Ir", "Ir", "Ir", "Ir", "Ir", "Ir", "Ir", "Ir", "Ir", "Ir", "Ir", "Ir", "Ir", "Ir", "Ir", "Ir", "Ir", "Ir", "Ir", "Ir", "Ir", "Ir", "Ir", "Ir", "Ir", "Ir", "Ir", "Ir", "Ir", "Ir", "Ir", "Ir", "Ir", "Ir", "Ir", "Ir", "Ir", "Ir", "Ir", "Ir", "Ir", "Ir", "Ir", "Ir", "Ir", "Ir", "Ir", "Ir", "Ir", "Ir", "Ir", "Ir", "Ir", "Ir", "Ir", "Ir", "Ir", "Ir", "Ir", "Ir", "Ir", "Ir", "Ir", "Ir", "Ir", "Ir", "Ir", "Ir", "Ir", "Ir", "Ir", "Ir", "Ir", "Ir", "Ir", "Ir", "Ir", "Ir"], "cell": [[8.154992, -2.718331, 0.0], [2.718331, 8.154992, 0.0], [0.0, 0.0, 19.742347]], "positions": [[7.869283, 2.595822, 15.988412], [2.447901, 2.577723, 15.988412], [2.449311, 5.312743, 15.67118], [10.605713, 5.329432, 15.988412], [7.902661, -0.125328, 15.988412], [9.24627, 3.935602, 17.812352], [3.807344, 3.971553, 17.812352], [6.508831, 1.234114, 17.812352], [1.090146, 1.235247, 17.849702], [9.263113, 1.236379, 17.812352], [10.581943, 5.308382, 0.010557], [7.881611, -0.101558, 0.010557], [7.890333, 2.572052, 0.010557], [2.471671, 2.598773, 0.010557], [2.449311, 5.312743, 0.010557], [1.090146, 1.235247, 1.913758], [9.263113, 1.236379, 1.951109], [9.24627, 3.935602, 1.951109], [3.807344, 3.971553, 1.951109], [6.508831, 1.234114, 1.951109], [2.447901, 2.577723, 3.775049], [2.449311, 5.312743, 4.09228], [5.169051, 2.611102, 3.775049], [7.902661, -0.125328, 3.775049], [7.869283, 2.595822, 3.775049], [8.715669, 2.313693, 13.646222], [2.73003, 3.424109, 13.646222], [10.323584, 4.483046, 13.646222], [7.056275, 0.1568, 13.646222], [1.090146, 1.235247, 13.963454], [2.449311, 5.312743, 11.784931], [4.635667, 3.695446, 11.822282], [6.784939, 2.062438, 11.822282], [8.987006, 0.408056, 11.822282], [8.417947, 4.211709, 11.822282], [7.087378, 0.163186, 9.88173], [1.090146, 1.235247, 9.88173], [8.684567, 2.307308, 9.88173], [2.736415, 3.393007, 9.88173], [10.317198, 4.514148, 9.88173], [8.987006, 0.408056, 7.941179], [2.981285, 1.493379, 7.941179], [2.449311, 5.312743, 7.978529], [4.635667, 3.695446, 7.941179], [6.784939, 2.062438, 7.941179], [2.73003, 3.424109, 6.117239], [10.323584, 4.483046, 6.117239], [7.056275, 0.1568, 6.117239], [1.090146, 1.235247, 5.800007], [8.715669, 2.313693, 6.117239], [2.432621, -0.122508, 15.988412], [7.884562, 5.296053, 15.988412], [5.167641, -0.123918, 15.67118], [5.169051, 2.611102, 15.988412], [5.184331, 5.311333, 15.988412], [3.809609, 1.217271, 17.812352], [6.525674, -1.465108, 17.812352], [3.7905, 6.670776, 17.812352], [6.526807, 3.953578, 17.849702], [6.544783, 6.673041, 17.812352], [5.145281, 2.590051, 0.010557], [5.163281, 5.335103, 0.010557], [2.453672, -0.146278, 0.010557], [7.908332, 5.317104, 0.010557], [5.167641, -0.123918, 0.010557], [6.526807, 3.953578, 1.913758], [6.544783, 6.673041, 1.951109], [3.809609, 1.217271, 1.951109], [6.525674, -1.465108, 1.951109], [3.7905, 6.670776, 1.951109], [7.884562, 5.296053, 3.775049], [5.167641, -0.123918, 4.09228], [10.605713, 5.329432, 3.775049], [5.184331, 5.311333, 3.775049], [2.432621, -0.122508, 3.775049], [3.279008, -0.404637, 13.646222], [8.166691, 6.14244, 13.646222], [4.886923, 1.764716, 13.646222], [4.337945, 5.593462, 13.646222], [6.526807, 3.953578, 13.963454], [5.167641, -0.123918, 11.784931], [7.353997, -1.741215, 11.822282], [4.066608, 7.499099, 11.822282], [6.268675, 5.844717, 11.822282], [2.981285, 1.493379, 11.822282], [4.369047, 5.599847, 9.88173], [6.526807, 3.953578, 9.88173], [3.247905, -0.411023, 9.88173], [8.173077, 6.111337, 9.88173], [4.880537, 1.795818, 9.88173], [6.268675, 5.844717, 7.941179], [8.417947, 4.211709, 7.941179], [5.167641, -0.123918, 7.978529], [7.353997, -1.741215, 7.941179], [4.066608, 7.499099, 7.941179], [8.166691, 6.14244, 6.117239], [4.886923, 1.764716, 6.117239], [4.337945, 5.593462, 6.117239], [6.526807, 3.953578, 5.800007], [3.279008, -0.404637, 6.117239]]}, "relaxed_by_dft_angstrom": {"symbols": ["Ir", "Ir", "Ir", "Ir", "Ir", "Ir", "Ir", "Ir", "Ir", "Ir", "Ir", "Ir", "Ir", "Ir", "Ir", "Ir", "Ir", "Ir", "Ir", "Ir", "Ir", "Ir", "Ir", "Ir", "Ir", "Ir", "Ir", "Ir", "Ir", "Ir", "Ir", "Ir", "Ir", "Ir", "Ir", "Ir", "Ir", "Ir", "Ir", "Ir", "Ir", "Ir", "Ir", "Ir", "Ir", "Ir", "Ir", "Ir", "Ir", "Ir", "Ir", "Ir", "Ir", "Ir", "Ir", "Ir", "Ir", "Ir", "Ir", "Ir", "Ir", "Ir", "Ir", "Ir", "Ir", "Ir", "Ir", "Ir", "Ir", "Ir", "Ir", "Ir", "Ir", "Ir", "Ir", "Ir", "Ir", "Ir", "Ir", "Ir", "Ir", "Ir", "Ir", "Ir", "Ir", "Ir", "Ir", "Ir", "Ir", "Ir", "Ir", "Ir", "Ir", "Ir", "Ir", "Ir", "Ir", "Ir", "Ir", "Ir"], "cell": [[8.154992, -2.718331, 0.0], [2.718331, 8.154992, 0.0], [0.0, 0.0, 19.742347]], "positions": [[7.865153, 2.603709, 15.983726], [2.440014, 2.573593, 15.983726], [2.449311, 5.312743, 15.682297], [10.6136, 5.333562, 15.983726], [7.906791, -0.133215, 15.983726], [9.245065, 3.939714, 17.816156], [3.808549, 3.967441, 17.816156], [6.512943, 1.235319, 17.816156], [1.090145, 1.235247, 17.852716], [9.259001, 1.235174, 17.816156], [10.582597, 5.306765, 0.010557], [7.879994, -0.102212, 0.010557], [7.89195, 2.572706, 0.010557], [2.471017, 2.60039, 0.010557], [2.449311, 5.312743, 0.010557], [1.090145, 1.235247, 1.910745], [9.259001, 1.235174, 1.947305], [9.245065, 3.939714, 1.947305], [3.808549, 3.967441, 1.947305], [6.512943, 1.235319, 1.947305], [2.440014, 2.573593, 3.779735], [2.449311, 5.312743, 4.081163], [5.176938, 2.615231, 3.779735], [7.906791, -0.133215, 3.779735], [7.865153, 2.603709, 3.779735], [8.723705, 2.317525, 13.650908], [2.726198, 3.432145, 13.650908], [10.327416, 4.47501, 13.650908], [7.04824, 0.152968, 13.650908], [1.090145, 1.235247, 13.952337], [2.449311, 5.312743, 11.781919], [4.632236, 3.692879, 11.818478], [6.787506, 2.059006, 11.818478], [8.984439, 0.411487, 11.818478], [8.421378, 4.214276, 11.818478], [7.088279, 0.161693, 9.88173], [1.090145, 1.235247, 9.88173], [8.683665, 2.308801, 9.88173], [2.734922, 3.392105, 9.88173], [10.318692, 4.51505, 9.88173], [8.984439, 0.411487, 7.944983], [2.984717, 1.495946, 7.944983], [2.449311, 5.312743, 7.981542], [4.632236, 3.692879, 7.944983], [6.787506, 2.059006, 7.944983], [2.726198, 3.432145, 6.112553], [10.327416, 4.47501, 6.112553], [7.04824, 0.152968, 6.112553], [1.090145, 1.235247, 5.811124], [8.723705, 2.317525, 6.112553], [2.428492, -0.114621, 15.983726], [7.876675, 5.291924, 15.983726], [5.167641, -0.123918, 15.682297], [5.176938, 2.615231, 15.983726], [5.188461, 5.303446, 15.983726], [3.808404, 1.221383, 17.816156], [6.526879, -1.46922, 17.816156], [3.794613, 6.671981, 17.816156], [6.526807, 3.953578, 17.852716], [6.540671, 6.671836, 17.816156], [5.145935, 2.588434, 0.010557], [5.161664, 5.334449, 0.010557], [2.455289, -0.145625, 0.010557], [7.907679, 5.318721, 0.010557], [5.167641, -0.123918, 0.010557], [6.526807, 3.953578, 1.910745], [6.540671, 6.671836, 1.947305], [3.808404, 1.221383, 1.947305], [6.526879, -1.46922, 1.947305], [3.794613, 6.671981, 1.947305], [7.876675, 5.291924, 3.779735], [5.167641, -0.123918, 4.081163], [10.6136, 5.333562, 3.779735], [5.188461, 5.303446, 3.779735], [2.428492, -0.114621, 3.779735], [3.287043, -0.400805, 13.650908], [8.162859, 6.150475, 13.650908], [4.890755, 1.75668, 13.650908], [4.329909, 5.58963, 13.650908], [6.526807, 3.953578, 13.952337], [5.167641, -0.123918, 11.781919], [7.350566, -1.743783, 11.818478], [4.069175, 7.495668, 11.818478], [6.266108, 5.848149, 11.818478], [2.984717, 1.495946, 11.818478], [4.369949, 5.598354, 9.88173], [6.526807, 3.953578, 9.88173], [3.247004, -0.40953, 9.88173], [8.171584, 6.110436, 9.88173], [4.88203, 1.796719, 9.88173], [6.266108, 5.848149, 7.944983], [8.421378, 4.214276, 7.944983], [5.167641, -0.123918, 7.981542], [7.350566, -1.743783, 7.944983], [4.069175, 7.495668, 7.944983], [8.162859, 6.150475, 6.112553], [4.890755, 1.75668, 6.112553], [4.329909, 5.58963, 6.112553], [6.526807, 3.953578, 5.811124], [3.287043, -0.400805, 6.112553]]}}, {"cell": "Σ5(100) twist boundary with one Pb", "site": "in place of one Ir, 0.0 Å from site 2, 12 neighbours at 2.83–2.93 Å and the next at 3.83", "energy_from_the_grain_eV": -1.312, "k_mesh": [4, 4, 2], "energy_eV": -1194830.4899699094, "stress_GPa": [[-0.4933, 0.0, -0.0], [0.0, -0.4933, -0.0], [-0.0, -0.0, -2.2204]], "total_site_moment_bohr_magnetons": 0.0, "start_made_by": "relaxation in the learned potential PET-OMat", "start_angstrom": {"symbols": ["Ir", "Ir", "Ir", "Ir", "Ir", "Ir", "Ir", "Ir", "Ir", "Ir", "Ir", "Ir", "Ir", "Ir", "Ir", "Ir", "Ir", "Ir", "Ir", "Ir", "Ir", "Ir", "Ir", "Ir", "Ir", "Ir", "Ir", "Ir", "Ir", "Ir", "Ir", "Ir", "Ir", "Ir", "Ir", "Ir", "Ir", "Ir", "Ir", "Ir", "Ir", "Ir", "Ir", "Ir", "Ir", "Ir", "Ir", "Ir", "Pb", "Ir", "Ir", "Ir", "Ir", "Ir", "Ir", "Ir", "Ir", "Ir", "Ir", "Ir", "Ir", "Ir", "Ir", "Ir", "Ir", "Ir", "Ir", "Ir", "Ir", "Ir", "Ir", "Ir", "Ir", "Ir", "Ir", "Ir", "Ir", "Ir", "Ir", "Ir", "Ir", "Ir", "Ir", "Ir", "Ir", "Ir", "Ir", "Ir", "Ir", "Ir", "Ir", "Ir", "Ir", "Ir", "Ir", "Ir", "Ir", "Ir", "Ir", "Ir"], "cell": [[8.154992, -2.718331, 0.0], [2.718331, 8.154992, 0.0], [0.0, 0.0, 19.742347]], "positions": [[7.865091, 2.606466, 15.986044], [2.440081, 2.574576, 15.986423], [2.450028, 5.316212, 15.690291], [10.614967, 5.339516, 15.986423], [7.909994, -0.130396, 15.986423], [9.247515, 3.942316, 17.811323], [3.807534, 3.971776, 17.811323], [6.512794, 1.237055, 17.811323], [1.090863, 1.238716, 17.851496], [9.259077, 1.237851, 17.813588], [10.58273, 5.312089, 0.005945], [7.882567, -0.098158, 0.005945], [7.896088, 2.582726, 0.000195], [2.472319, 2.602003, 0.005945], [2.450028, 5.316212, -0.002678], [1.090863, 1.238716, 1.9158], [9.258077, 1.249876, 1.931659], [9.228021, 3.932985, 1.919427], [3.827028, 3.981107, 1.919427], [6.503463, 1.256549, 1.919427], [2.464663, 2.617968, 3.722157], [2.450028, 5.316212, 4.091036], [5.178003, 2.618294, 3.777932], [7.866602, -0.105815, 3.722157], [7.866275, 2.607525, 3.777932], [8.726243, 2.318035, 13.66287], [2.728663, 3.436584, 13.662922], [10.326385, 4.477509, 13.662922], [7.047987, 0.158184, 13.662922], [1.090863, 1.238716, 13.95606], [2.450028, 5.316212, 11.798993], [4.631664, 3.701715, 11.836373], [6.782856, 2.061186, 11.836373], [8.986313, 0.415332, 11.836118], [8.423384, 4.212377, 11.836373], [7.094004, 0.165578, 9.903584], [1.090863, 1.238716, 9.893316], [8.681897, 2.327417, 9.912193], [2.736055, 3.390565, 9.903584], [10.318993, 4.523527, 9.903584], [8.979151, 0.451544, 8.004465], [3.022023, 1.50542, 8.004465], [2.450028, 5.316212, 8.004256], [4.635829, 3.700223, 7.97118], [6.784348, 2.06535, 7.97118], [2.777687, 3.485257, 6.109089], [10.277361, 4.428835, 6.109089], [6.999314, 0.207208, 6.109089], [1.090863, 1.238716, 5.800571], [8.709536, 2.305679, 6.1284], [2.426724, -0.110502, 15.986423], [7.878103, 5.294613, 15.986044], [5.168359, -0.12045, 15.690291], [5.176944, 2.619478, 15.986044], [5.189957, 5.307627, 15.986044], [3.80833, 1.225494, 17.813588], [6.528387, -1.466393, 17.813588], [3.795971, 6.67624, 17.813588], [6.527524, 3.957046, 17.84318], [6.542254, 6.677037, 17.811323], [5.153204, 2.588482, 0.000195], [5.15896, 5.331365, 0.000195], [2.45415, -0.142741, 0.005945], [7.901844, 5.32561, 0.000195], [5.168359, -0.12045, -0.002678], [6.527524, 3.957046, 1.904809], [6.551585, 6.657543, 1.919427], [3.820354, 1.226493, 1.931659], [6.516363, -1.467393, 1.931659], [3.796971, 6.664216, 1.931659], [7.877044, 5.295797, 3.777932], [5.168359, -0.12045, 4.091036], [10.590385, 5.296124, 3.722157], [5.188773, 5.306568, 3.777932], [2.470116, -0.135084, 3.722157], [3.288731, -0.399084, 13.662922], [8.166534, 6.155764, 13.66287], [4.888514, 1.758327, 13.66287], [4.328805, 5.596057, 13.66287], [6.527524, 3.957046, 13.961817], [5.168359, -0.12045, 11.798993], [7.350907, -1.739158, 11.836118], [4.068735, 7.49876, 11.836118], [6.272192, 5.852906, 11.836373], [2.985811, 1.498258, 11.836118], [4.373151, 5.586676, 9.912193], [6.527524, 3.957046, 9.911161], [3.242713, -0.406478, 9.903584], [8.157155, 6.11142, 9.912193], [4.897893, 1.802672, 9.912193], [6.2707, 5.848742, 7.97118], [8.419219, 4.213869, 7.97118], [5.168359, -0.12045, 8.004256], [7.314695, -1.746319, 8.004465], [4.075897, 7.462548, 8.004465], [8.17889, 6.139057, 6.1284], [4.876158, 1.775034, 6.1284], [4.345512, 5.608413, 6.1284], [6.527524, 3.957046, 5.805978], [3.337404, -0.448108, 6.109089]]}, "relaxed_by_dft_angstrom": {"symbols": ["Ir", "Ir", "Ir", "Ir", "Ir", "Ir", "Ir", "Ir", "Ir", "Ir", "Ir", "Ir", "Ir", "Ir", "Ir", "Ir", "Ir", "Ir", "Ir", "Ir", "Ir", "Ir", "Ir", "Ir", "Ir", "Ir", "Ir", "Ir", "Ir", "Ir", "Ir", "Ir", "Ir", "Ir", "Ir", "Ir", "Ir", "Ir", "Ir", "Ir", "Ir", "Ir", "Ir", "Ir", "Ir", "Ir", "Ir", "Ir", "Pb", "Ir", "Ir", "Ir", "Ir", "Ir", "Ir", "Ir", "Ir", "Ir", "Ir", "Ir", "Ir", "Ir", "Ir", "Ir", "Ir", "Ir", "Ir", "Ir", "Ir", "Ir", "Ir", "Ir", "Ir", "Ir", "Ir", "Ir", "Ir", "Ir", "Ir", "Ir", "Ir", "Ir", "Ir", "Ir", "Ir", "Ir", "Ir", "Ir", "Ir", "Ir", "Ir", "Ir", "Ir", "Ir", "Ir", "Ir", "Ir", "Ir", "Ir", "Ir"], "cell": [[8.154992, -2.718331, 0.0], [2.718331, 8.154992, 0.0], [0.0, 0.0, 19.742347]], "positions": [[7.866517, 2.605622, 15.987339], [2.440686, 2.574576, 15.986198], [2.450028, 5.316212, 15.689385], [10.614362, 5.339517, 15.986198], [7.909995, -0.129792, 15.986198], [9.248494, 3.941951, 17.810687], [3.806554, 3.972141, 17.810687], [6.512429, 1.236076, 17.810687], [1.090863, 1.238716, 17.851829], [9.259267, 1.238013, 17.814352], [10.582249, 5.311425, 0.003702], [7.881903, -0.097679, 0.003702], [7.893689, 2.583365, 0.00263], [2.472799, 2.602667, 0.003702], [2.450028, 5.316212, 0.000372], [1.090863, 1.238716, 1.913138], [9.257792, 1.250547, 1.93153], [9.23178, 3.937698, 1.923658], [3.823268, 3.976394, 1.923658], [6.508176, 1.25279, 1.923658], [2.464933, 2.617354, 3.724116], [2.450028, 5.316212, 4.099448], [5.175916, 2.616624, 3.78249], [7.867216, -0.105545, 3.724116], [7.867946, 2.605438, 3.78249], [8.726088, 2.321162, 13.661665], [2.727644, 3.436616, 13.66187], [10.327404, 4.477476, 13.66187], [7.047954, 0.157166, 13.66187], [1.090863, 1.238716, 13.957198], [2.450028, 5.316212, 11.794356], [4.633139, 3.6992, 11.836067], [6.78537, 2.062661, 11.836067], [8.986236, 0.4168, 11.835738], [8.421909, 4.214892, 11.836067], [7.093413, 0.165713, 9.902683], [1.090863, 1.238716, 9.898016], [8.682683, 2.326876, 9.907802], [2.736191, 3.391157, 9.902683], [10.318857, 4.522935, 9.902683], [8.983333, 0.442625, 7.99895], [3.013103, 1.501237, 7.99895], [2.450028, 5.316212, 7.996873], [4.631077, 3.703129, 7.972311], [6.781441, 2.060599, 7.972311], [2.784361, 3.487179, 6.104024], [10.270687, 4.426914, 6.104024], [6.997392, 0.213883, 6.104024], [1.090863, 1.238716, 5.798522], [8.70304, 2.301031, 6.131144], [2.426723, -0.111108, 15.986198], [7.878948, 5.296039, 15.987339], [5.168359, -0.12045, 15.689385], [5.1761, 2.618053, 15.987339], [5.188531, 5.30847, 15.987339], [3.808491, 1.225304, 17.814352], [6.528226, -1.466203, 17.814352], [3.795782, 6.676079, 17.814352], [6.527524, 3.957046, 17.843285], [6.542619, 6.678016, 17.810687], [5.153843, 2.590881, 0.00263], [5.161359, 5.330727, 0.00263], [2.454814, -0.143221, 0.003702], [7.901205, 5.323211, 0.00263], [5.168359, -0.12045, 0.000372], [6.527524, 3.957046, 1.908321], [6.546872, 6.661302, 1.923658], [3.821025, 1.226778, 1.93153], [6.515692, -1.467678, 1.93153], [3.797256, 6.663545, 1.93153], [7.879132, 5.297468, 3.78249], [5.168359, -0.12045, 4.099448], [10.590115, 5.296738, 3.724116], [5.187102, 5.308654, 3.78249], [2.469501, -0.135355, 3.724116], [3.288763, -0.398066, 13.66187], [8.163408, 6.15561, 13.661665], [4.89164, 1.758482, 13.661665], [4.32896, 5.59293, 13.661665], [6.527524, 3.957046, 13.965747], [5.168359, -0.12045, 11.794356], [7.349439, -1.739234, 11.835738], [4.068812, 7.497292, 11.835738], [6.269678, 5.851431, 11.836067], [2.987278, 1.498334, 11.835738], [4.372365, 5.587216, 9.907802], [6.527524, 3.957046, 9.913584], [3.243304, -0.406613, 9.902683], [8.157694, 6.112205, 9.907802], [4.897355, 1.801887, 9.907802], [6.273607, 5.853493, 7.972311], [8.423971, 4.210963, 7.972311], [5.168359, -0.12045, 7.996873], [7.323614, -1.742137, 7.99895], [4.071715, 7.471467, 7.99895], [8.183539, 6.132562, 6.131144], [4.871509, 1.781531, 6.131144], [4.352009, 5.613061, 6.131144], [6.527524, 3.957046, 5.809193], [3.339326, -0.454783, 6.104024]]}}, {"cell": "Σ5(100) twist boundary with one Pb", "site": "in place of one Ir, 0.1 Å from site 1, with like sites only 2.50 Å apart, 10 neighbours at 2.56–2.88 Å and the next at 3.36", "energy_from_the_grain_eV": -1.01, "k_mesh": [4, 4, 2], "energy_eV": -1194830.1934179398, "stress_GPa": [[-0.7251, -0.0178, 0.1355], [-0.0178, -0.3993, -0.3691], [0.1355, -0.3691, -2.0635]], "total_site_moment_bohr_magnetons": 0.0, "start_made_by": "relaxation in the learned potential PET-OMat", "start_angstrom": {"symbols": ["Ir", "Ir", "Ir", "Ir", "Ir", "Ir", "Ir", "Ir", "Ir", "Ir", "Ir", "Ir", "Ir", "Ir", "Ir", "Ir", "Ir", "Ir", "Ir", "Ir", "Ir", "Ir", "Ir", "Ir", "Ir", "Ir", "Ir", "Ir", "Ir", "Ir", "Ir", "Ir", "Ir", "Ir", "Ir", "Ir", "Ir", "Ir", "Ir", "Ir", "Ir", "Ir", "Ir", "Ir", "Ir", "Ir", "Ir", "Pb", "Ir", "Ir", "Ir", "Ir", "Ir", "Ir", "Ir", "Ir", "Ir", "Ir", "Ir", "Ir", "Ir", "Ir", "Ir", "Ir", "Ir", "Ir", "Ir", "Ir", "Ir", "Ir", "Ir", "Ir", "Ir", "Ir", "Ir", "Ir", "Ir", "Ir", "Ir", "Ir", "Ir", "Ir", "Ir", "Ir", "Ir", "Ir", "Ir", "Ir", "Ir", "Ir", "Ir", "Ir", "Ir", "Ir", "Ir", "Ir", "Ir", "Ir", "Ir", "Ir"], "cell": [[8.154992, -2.718331, 0.0], [2.718331, 8.154992, 0.0], [0.0, 0.0, 19.742347]], "positions": [[7.871581, 2.589475, 15.99023], [2.448532, 2.562111, 15.983279], [2.455302, 5.310634, 15.691134], [10.625195, 5.32575, 15.993178], [7.916879, -0.145641, 15.987958], [9.258941, 3.925114, 17.813361], [3.816449, 3.955749, 17.810279], [6.520733, 1.220667, 17.816827], [1.10274, 1.22176, 17.853761], [9.267042, 1.223083, 17.813769], [10.593155, 5.287496, 0.00277], [7.893267, -0.11756, 0.006004], [7.905044, 2.556521, 0.0082], [2.484891, 2.588531, -6e-05], [2.466237, 5.295794, 0.003148], [1.127157, 1.195151, 1.871036], [9.294757, 1.235501, 1.926032], [9.260827, 3.926754, 1.941027], [3.824063, 3.950089, 1.942234], [6.517069, 1.220038, 1.932985], [2.454221, 2.554341, 3.791199], [2.46705, 5.305531, 4.071179], [5.196318, 2.594093, 3.772269], [7.962047, -0.177555, 3.655579], [7.885938, 2.574028, 3.773047], [8.717965, 2.33337, 13.659619], [2.714916, 3.450715, 13.662167], [10.314323, 4.494955, 13.663465], [7.039539, 0.175344, 13.669655], [1.085758, 1.246295, 13.959779], [2.434249, 5.345147, 11.797467], [4.610211, 3.71057, 11.831811], [6.777994, 2.08213, 11.839076], [8.975282, 0.431033, 11.836161], [8.407766, 4.236088, 11.842496], [7.075475, 0.186796, 9.881559], [1.069855, 1.263143, 9.903679], [8.666827, 2.332545, 9.905806], [2.734796, 3.419011, 9.908834], [10.314745, 4.527543, 9.920619], [9.009991, 0.46102, 8.02265], [2.959135, 1.512912, 7.961542], [2.450458, 5.35659, 8.014236], [4.605337, 3.718795, 7.967686], [6.767555, 2.142915, 8.001646], [2.678928, 3.477048, 6.127367], [10.337488, 4.53144, 6.131288], [7.035395, 0.218432, 6.008319], [1.17287, 1.17806, 5.820152], [8.776699, 2.430129, 6.121373], [2.436252, -0.126491, 15.98886], [7.890202, 5.278017, 15.98235], [5.175032, -0.12674, 15.693682], [5.186176, 2.605889, 15.991091], [5.201931, 5.290373, 15.982334], [3.820058, 1.20722, 17.812634], [6.537017, -1.482793, 17.817025], [3.808102, 6.655431, 17.810933], [6.536541, 3.937946, 17.851139], [6.551901, 6.654979, 17.809947], [5.156419, 2.574334, 0.006209], [5.175643, 5.316155, 0.00635], [2.469746, -0.166053, -0.001999], [7.915817, 5.296783, -0.00298], [5.176998, -0.143915, 0.00149], [6.540847, 3.93136, 1.907825], [6.541692, 6.64144, 1.932304], [3.817976, 1.20874, 1.936708], [6.524008, -1.505481, 1.92357], [3.804915, 6.649703, 1.941249], [7.883306, 5.271315, 3.777971], [5.120095, -0.161794, 3.971378], [10.623247, 5.325402, 3.772272], [5.193864, 5.281783, 3.782442], [2.433869, -0.140612, 3.767232], [3.283713, -0.379331, 13.660387], [8.153951, 6.175566, 13.665518], [4.880562, 1.778258, 13.661418], [4.319613, 5.608766, 13.66925], [6.52729, 3.966346, 13.956732], [5.159065, -0.097379, 11.800626], [7.340133, -1.720593, 11.839416], [4.068651, 7.521992, 11.837611], [6.258787, 5.860098, 11.836051], [2.973864, 1.51599, 11.837244], [4.360873, 5.621903, 9.915406], [6.512509, 3.993162, 9.912367], [3.225846, -0.385485, 9.913075], [8.167766, 6.144795, 9.906209], [4.877536, 1.820673, 9.897062], [6.246197, 5.866316, 7.979082], [8.424347, 4.250664, 7.98195], [5.11542, -0.105822, 8.03828], [7.347551, -1.749464, 8.000345], [4.07125, 7.518559, 7.961542], [8.090137, 6.101766, 6.131949], [4.795708, 1.827655, 6.121556], [4.325313, 5.602311, 6.119732], [6.502237, 3.925923, 5.79928], [3.303529, -0.403737, 6.122526]]}, "relaxed_by_dft_angstrom": {"symbols": ["Ir", "Ir", "Ir", "Ir", "Ir", "Ir", "Ir", "Ir", "Ir", "Ir", "Ir", "Ir", "Ir", "Ir", "Ir", "Ir", "Ir", "Ir", "Ir", "Ir", "Ir", "Ir", "Ir", "Ir", "Ir", "Ir", "Ir", "Ir", "Ir", "Ir", "Ir", "Ir", "Ir", "Ir", "Ir", "Ir", "Ir", "Ir", "Ir", "Ir", "Ir", "Ir", "Ir", "Ir", "Ir", "Ir", "Ir", "Pb", "Ir", "Ir", "Ir", "Ir", "Ir", "Ir", "Ir", "Ir", "Ir", "Ir", "Ir", "Ir", "Ir", "Ir", "Ir", "Ir", "Ir", "Ir", "Ir", "Ir", "Ir", "Ir", "Ir", "Ir", "Ir", "Ir", "Ir", "Ir", "Ir", "Ir", "Ir", "Ir", "Ir", "Ir", "Ir", "Ir", "Ir", "Ir", "Ir", "Ir", "Ir", "Ir", "Ir", "Ir", "Ir", "Ir", "Ir", "Ir", "Ir", "Ir", "Ir", "Ir"], "cell": [[8.154992, -2.718331, 0.0], [2.718331, 8.154992, 0.0], [0.0, 0.0, 19.742347]], "positions": [[7.872906, 2.584704, 15.988812], [2.450128, 2.561925, 15.983113], [2.456993, 5.30363, 15.692078], [10.62682, 5.322945, 15.993782], [7.915496, -0.149531, 15.988692], [9.257858, 3.921609, 17.81339], [3.816152, 3.954688, 17.81048], [6.520087, 1.218324, 17.81601], [1.104906, 1.220718, 17.854363], [9.267457, 1.220028, 17.814994], [10.591291, 5.286898, 0.003459], [7.892046, -0.121704, 0.00621], [7.905929, 2.552638, 0.007771], [2.48635, 2.58657, 0.005875], [2.466741, 5.293888, 0.003817], [1.126888, 1.195681, 1.881807], [9.294122, 1.231819, 1.926569], [9.261261, 3.927226, 1.938407], [3.823201, 3.951659, 1.941381], [6.513394, 1.219714, 1.930484], [2.457265, 2.552035, 3.792288], [2.464726, 5.298409, 4.075564], [5.198334, 2.596541, 3.772637], [7.949372, -0.167776, 3.65084], [7.886336, 2.570295, 3.765086], [8.717331, 2.336652, 13.657992], [2.717466, 3.449545, 13.659939], [10.311531, 4.494314, 13.666958], [7.04157, 0.179351, 13.669686], [1.087444, 1.251588, 13.956672], [2.435884, 5.343779, 11.796709], [4.614122, 3.712785, 11.830612], [6.777964, 2.086817, 11.839053], [8.974815, 0.431724, 11.836679], [8.408623, 4.237704, 11.840469], [7.076865, 0.187437, 9.889628], [1.070549, 1.263923, 9.901276], [8.669099, 2.332293, 9.904667], [2.735343, 3.420595, 9.902716], [10.314841, 4.5246, 9.922584], [9.006961, 0.459203, 8.016651], [2.959828, 1.51298, 7.962811], [2.449412, 5.361715, 8.011802], [4.608825, 3.718243, 7.958981], [6.766948, 2.138252, 7.990558], [2.682715, 3.479307, 6.123978], [10.337216, 4.536985, 6.127289], [7.04766, 0.21823, 6.016182], [1.169363, 1.185855, 5.821851], [8.773862, 2.436933, 6.115673], [2.435354, -0.131233, 15.987864], [7.891123, 5.276408, 15.981593], [5.176089, -0.13113, 15.693591], [5.187519, 2.602024, 15.992664], [5.197511, 5.28801, 15.985054], [3.81978, 1.204074, 17.811327], [6.53702, -1.485037, 17.817225], [3.807331, 6.656806, 17.812816], [6.53734, 3.934521, 17.851869], [6.552465, 6.652872, 17.809775], [5.15325, 2.57144, 0.005221], [5.176031, 5.316383, 0.008919], [2.469976, -0.168357, -0.001582], [7.91278, 5.293964, -0.003048], [5.176613, -0.146214, 0.002202], [6.540478, 3.930427, 1.905204], [6.548658, 6.643131, 1.939825], [3.821496, 1.199793, 1.939342], [6.521179, -1.504155, 1.925712], [3.805809, 6.6487, 1.942788], [7.883119, 5.265325, 3.779568], [5.117745, -0.159459, 4.012382], [10.61859, 5.324422, 3.771812], [5.192588, 5.279467, 3.783191], [2.42601, -0.138626, 3.77228], [3.283746, -0.373458, 13.660585], [8.152105, 6.177741, 13.665017], [4.879747, 1.785311, 13.658934], [4.322364, 5.611438, 13.668941], [6.528405, 3.972656, 13.961285], [5.161053, -0.094059, 11.799863], [7.339938, -1.720233, 11.839044], [4.065231, 7.525616, 11.842403], [6.258266, 5.863638, 11.835535], [2.976905, 1.518436, 11.831206], [4.363547, 5.624854, 9.915109], [6.514401, 3.994239, 9.906506], [3.224933, -0.382787, 9.909623], [8.165574, 6.145523, 9.906566], [4.879735, 1.822499, 9.891229], [6.248033, 5.867388, 7.977794], [8.426672, 4.24954, 7.982857], [5.121655, -0.109016, 8.034571], [7.350241, -1.747702, 7.996168], [4.069183, 7.524249, 7.959637], [8.085796, 6.099875, 6.12875], [4.786962, 1.826, 6.113251], [4.322561, 5.61005, 6.118324], [6.500006, 3.928538, 5.804868], [3.307285, -0.406228, 6.120521]]}}], "run_times": ["r²SCAN equation of state in the DFT code (1 atoms): 7 s on 16 vCPUs (AMD EPYC).", "vibrations with the learned potential PET-OMat (108 atoms): 88 s on 16 vCPUs (AMD EPYC).", "search for sites, and vibrations, with the learned potential PET-OMat, 4 runs (88 to 108 atoms): 146 to 231 s each on 16 vCPUs (AMD EPYC).", "r²SCAN relaxation, 13 runs (88 to 108 atoms): 32 to 661 s each on 16 vCPUs (AMD EPYC, Intel Xeon).", "search for the boundary's structure with the learned potential PET-OMat, 3 runs (88 to 100 atoms): 63 to 69 s each on 16 vCPUs (AMD EPYC)."]}